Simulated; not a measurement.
{"material": "Au in W at 450 K", "family": "solutes at the grain boundaries of liners, plugs and other chip metals", "design": {"metal": "W", "solute": "Au", "kelvin": 450}, "subject": "A solute's segregation to high-angle grain boundaries of a metal", "method": "The DFT code: r²SCAN with PAW at 420 eV and Gaussian smearing of 0.2 eV, extrapolated to none, with spin where the host is Co, and a starting spin on solutes that may keep one. One solute lies in a crystal of 96 to 128 atoms, or at one of three high-angle boundaries in a periodic bicrystal of 80 to 112. The learned potential PET-OMat (or PET-MAD, for Ti, and for O and F in Co, Mo and W) picks up to four sites at each, and DFT relaxes them. The boundaries' widths, the harmonic vibrations and the thermal expansion come from such a potential. White and Coghlan's isotherm combines the sites. Each energy is corrected, from DFT's stress, for the strain that the cell would release if the grain could swell or the boundary widen. The boundary's stiffness is the potential's.", "check_against_measurements": {"summary": "No usable free energy of one solute was found measured in any of these metals, so the checks are on others. On fourteen pairs in Cu, Ni, Al, Pt and Nb, the change between two solutes was 0.28 eV off, against 0.46 for predicting no change, and on ten in Fe it was 0.55 against 0.35, mostly since P and S were 1.1 and 0.7 eV too strong, with nearly every large change in the right direction. The measured values were about 0.6 of ours, so the error grows with the strength. Four pairs in hcp metals were checked, which is too few for a verdict. Ca and Y in Mg (−0.37 and −0.25 eV) were near the −0.32 and −0.27 that we derived from single boundaries' profiles (Mouhib 2024, whose own value from the peak is about −0.16, and Robson 2016). Co and Cr in Zr were too strong by 1.2 and 0.5 eV, against tracer diffusion's −0.07 and 0 (Corvalán Moya 2007), and the cause is unchecked. In an as-grown Ru film, which needn't be at equilibrium, one impurity that segregates in our calculation wasn't enriched at the boundaries (Wang and co-workers). Nothing checks the deepest site or the added volume, and the clean boundaries' energies, which the reports print, failed a check against hot metals, by threefold in W and Mo.", "properties": {"free energy of segregation to the boundaries": {"bar": "unchecked", "least_change_taken_as_resolved": "0.7 eV"}}, "failed": {"a clean boundary's energy": "an error in a change of 0.60 in the logarithm, against a bar of 0.30 and 0.50 for predicting no change"}}, "limits": "Three ordered boundaries stand for a polycrystal's. The sites fill independently, so solutes neither attract nor repel one another, beyond their own images 5 to 10 Å away. Whether the solute would dissolve or precipitate isn't tested. A site is set aside if the boundary rebuilds around it and stays so without the solute. In the small cell one grain can slide about 1 Å towards a solute. Such sites are kept, and their number is rough. A solute with no preference comes out near −0.05 eV, since the sites that are counted can make several monolayers. The boundaries in Ti, hcp Co and Au include twins or other boundaries of low energy, since some that are more general rebuild in the potential. r²SCAN in the DFT code gives hcp Co a fault of −75 mJ/m², against a measured 27 (Korner 1983), and magnetises Pd, which is held nonmagnetic here. The causes are unchecked. A solute with spin starts from one state in each cell, and no lower one is sought. In test cells of non-magnetic metals, of which only Cu's had a grain boundary, other starts lowered none by more than 0.13 eV, except Co in Au (0.7 eV). At the twist boundaries of Ti and hcp Co, the k-mesh lacks some of the cell's symmetry along its long axis, which the DFT code may warn of. The effect wasn't measured.", "values": [{"property": "volume that one dissolved atom adds", "value": 1.442, "unit": "Å³"}, {"property": "free energy of segregation to the boundaries", "value": -1.834, "unit": "eV"}, {"property": "segregation energy at the deepest site that was calculated", "value": -2.138, "unit": "eV"}], "free_energy_of_segregation_eV_by_kelvin": {"400": -1.861, "500": -1.808, "600": -1.76, "700": -1.717, "800": -1.678, "900": -1.64}, "report": "W is bcc here, with a = 3.169 Å and a bulk modulus of 320 GPa.\nIn the grain, Au (in place of one W, 14 neighbours at 2.79–3.14 Å and the next at 4.49) changes the volume by +1.44 Å³, or +9% of one W atom's. The learned potential PET-OMat relaxed that cell, and r²SCAN relaxed it further.\nThe energy to move one Au from the grain to each site, without vibrations, so that a negative one attracts it. The learned potential PET-OMat picked and first relaxed these sites, and r²SCAN in the DFT code relaxed them further wherever its forces asked for that. A site's number names a place in that clean boundary, and is the same for every solute in this metal. Its count can take in other sites that are nearly alike.\n  Σ3(111) tilt, clean 2.58 J/m² at 0 K:\n    -1.71 eV, counted as 5.7 sites/nm² (in place of one W, 0.0 Å from site 3, 14 neighbours at 2.90–3.25 Å and the next at 4.48)\n    -1.33 eV, counted as 11.5 sites/nm² (in place of one W, 0.1 Å from site 1, with like sites only 2.49 Å apart, 11 neighbours at 2.54–2.99 Å and the next at 4.19)\n    -1.21 eV, counted as 11.5 sites/nm² (in place of one W, 0.5 Å from site 2, 3 neighbours at 2.67 Å and the next at 2.92)\n  Σ5(310) tilt, clean 2.38 J/m² at 0 K:\n    -1.18 eV, counted as 12.6 sites/nm² (in place of one W, 0.1 Å from site 1, with like sites only 2.57 Å apart, 13 neighbours at 2.59–3.61 Å and the next at 4.10)\n    -1.11 eV, counted as 6.3 sites/nm² (in place of one W, 0.3 Å from site 2, 14 neighbours at 2.67–3.45 Å and the next at 4.08)\n    -0.87 eV, counted as 12.6 sites/nm² (in place of one W, 0.1 Å from site 3, 13 neighbours at 2.72–3.27 Å and the next at 4.09)\n  Σ5(210) tilt, clean 2.93 J/m² at 0 K:\n    -2.14 eV, counted as 4.5 sites/nm² (in place of one W, 0.0 Å from site 4, 12 neighbours at 2.59–3.25 Å and the next at 4.05)\n    -2.12 eV, counted as 4.5 sites/nm² (in place of one W, 0.1 Å from site 1, 12 neighbours at 2.59–3.27 Å and the next at 4.02)\n    -2.06 eV, counted as 4.5 sites/nm² (in place of one W, 0.3 Å from site 2, 12 neighbours at 2.64–3.22 Å and the next at 4.23)\n    Sites set aside, since the metal stayed rebuilt in the potential once the solute was gone: 2.\nTo the three boundaries together, at 450 K and a quarter of a monolayer, the free energy of segregation is -1.83 eV. It would be -2.00 without the vibrations and thermal expansion, which are the learned potential's, on the structures that it relaxed.", "cells": [{"cell": "clean grain", "k_mesh": [6, 6, 6], "energy_eV": -1330853.9643856292, "stress_GPa": [[0.0317, 0.0, -0.0], [0.0, 0.0317, 0.0], [-0.0, 0.0, 0.0317]], "total_site_moment_bohr_magnetons": 0.0, "start_made_by": "the ideal lattice", "start_angstrom": {"symbols": ["W", "W", "W", "W", "W", "W", "W", "W", "W", "W", "W", "W", "W", "W", "W", "W", "W", "W", "W", "W", "W", "W", "W", "W", "W", "W", "W", "W", "W", "W", "W", "W", "W", "W", "W", "W", "W", "W", "W", "W", "W", "W", "W", "W", "W", "W", "W", "W", "W", "W", "W", "W", "W", "W", "W", "W", "W", "W", "W", "W", "W", "W", "W", "W", "W", "W", "W", "W", "W", "W", "W", "W", "W", "W", "W", "W", "W", "W", "W", "W", "W", "W", "W", "W", "W", "W", "W", "W", "W", "W", "W", "W", "W", "W", "W", "W", "W", "W", "W", "W", "W", "W", "W", "W", "W", "W", "W", "W", "W", "W", "W", "W", "W", "W", "W", "W", "W", "W", "W", "W", "W", "W", "W", "W", "W", "W", "W", "W"], "cell": [[12.6752, 0.0, 0.0], [0.0, 12.6752, 0.0], [0.0, 0.0, 12.6752]], "positions": [[0.0, 0.0, 0.0], [1.5844, 1.5844, 1.5844], [0.0, 0.0, 3.1688], [1.5844, 1.5844, 4.7532], [0.0, 0.0, 6.3376], [1.5844, 1.5844, 7.922], [0.0, 0.0, 9.5064], [1.5844, 1.5844, 11.0908], [0.0, 3.1688, 0.0], [1.5844, 4.7532, 1.5844], [0.0, 3.1688, 3.1688], [1.5844, 4.7532, 4.7532], [0.0, 3.1688, 6.3376], [1.5844, 4.7532, 7.922], [0.0, 3.1688, 9.5064], [1.5844, 4.7532, 11.0908], [0.0, 6.3376, 0.0], [1.5844, 7.922, 1.5844], [0.0, 6.3376, 3.1688], [1.5844, 7.922, 4.7532], [0.0, 6.3376, 6.3376], [1.5844, 7.922, 7.922], [0.0, 6.3376, 9.5064], [1.5844, 7.922, 11.0908], [0.0, 9.5064, 0.0], [1.5844, 11.0908, 1.5844], [0.0, 9.5064, 3.1688], [1.5844, 11.0908, 4.7532], [0.0, 9.5064, 6.3376], [1.5844, 11.0908, 7.922], [0.0, 9.5064, 9.5064], [1.5844, 11.0908, 11.0908], [3.1688, 0.0, 0.0], [4.7532, 1.5844, 1.5844], [3.1688, 0.0, 3.1688], [4.7532, 1.5844, 4.7532], [3.1688, 0.0, 6.3376], [4.7532, 1.5844, 7.922], [3.1688, 0.0, 9.5064], [4.7532, 1.5844, 11.0908], [3.1688, 3.1688, 0.0], [4.7532, 4.7532, 1.5844], [3.1688, 3.1688, 3.1688], [4.7532, 4.7532, 4.7532], [3.1688, 3.1688, 6.3376], [4.7532, 4.7532, 7.922], [3.1688, 3.1688, 9.5064], [4.7532, 4.7532, 11.0908], [3.1688, 6.3376, 0.0], [4.7532, 7.922, 1.5844], [3.1688, 6.3376, 3.1688], [4.7532, 7.922, 4.7532], [3.1688, 6.3376, 6.3376], [4.7532, 7.922, 7.922], [3.1688, 6.3376, 9.5064], [4.7532, 7.922, 11.0908], [3.1688, 9.5064, 0.0], [4.7532, 11.0908, 1.5844], [3.1688, 9.5064, 3.1688], [4.7532, 11.0908, 4.7532], [3.1688, 9.5064, 6.3376], [4.7532, 11.0908, 7.922], [3.1688, 9.5064, 9.5064], [4.7532, 11.0908, 11.0908], [6.3376, 0.0, 0.0], [7.922, 1.5844, 1.5844], [6.3376, 0.0, 3.1688], [7.922, 1.5844, 4.7532], [6.3376, 0.0, 6.3376], [7.922, 1.5844, 7.922], [6.3376, 0.0, 9.5064], [7.922, 1.5844, 11.0908], [6.3376, 3.1688, 0.0], [7.922, 4.7532, 1.5844], [6.3376, 3.1688, 3.1688], [7.922, 4.7532, 4.7532], [6.3376, 3.1688, 6.3376], [7.922, 4.7532, 7.922], [6.3376, 3.1688, 9.5064], [7.922, 4.7532, 11.0908], [6.3376, 6.3376, 0.0], [7.922, 7.922, 1.5844], [6.3376, 6.3376, 3.1688], [7.922, 7.922, 4.7532], [6.3376, 6.3376, 6.3376], [7.922, 7.922, 7.922], [6.3376, 6.3376, 9.5064], [7.922, 7.922, 11.0908], [6.3376, 9.5064, 0.0], [7.922, 11.0908, 1.5844], [6.3376, 9.5064, 3.1688], [7.922, 11.0908, 4.7532], [6.3376, 9.5064, 6.3376], [7.922, 11.0908, 7.922], [6.3376, 9.5064, 9.5064], [7.922, 11.0908, 11.0908], [9.5064, 0.0, 0.0], [11.0908, 1.5844, 1.5844], [9.5064, 0.0, 3.1688], [11.0908, 1.5844, 4.7532], [9.5064, 0.0, 6.3376], [11.0908, 1.5844, 7.922], [9.5064, 0.0, 9.5064], [11.0908, 1.5844, 11.0908], [9.5064, 3.1688, 0.0], [11.0908, 4.7532, 1.5844], [9.5064, 3.1688, 3.1688], [11.0908, 4.7532, 4.7532], [9.5064, 3.1688, 6.3376], [11.0908, 4.7532, 7.922], [9.5064, 3.1688, 9.5064], [11.0908, 4.7532, 11.0908], [9.5064, 6.3376, 0.0], [11.0908, 7.922, 1.5844], [9.5064, 6.3376, 3.1688], [11.0908, 7.922, 4.7532], [9.5064, 6.3376, 6.3376], [11.0908, 7.922, 7.922], [9.5064, 6.3376, 9.5064], [11.0908, 7.922, 11.0908], [9.5064, 9.5064, 0.0], [11.0908, 11.0908, 1.5844], [9.5064, 9.5064, 3.1688], [11.0908, 11.0908, 4.7532], [9.5064, 9.5064, 6.3376], [11.0908, 11.0908, 7.922], [9.5064, 9.5064, 9.5064], [11.0908, 11.0908, 11.0908]]}, "relaxed_by_dft_angstrom": {"symbols": ["W", "W", "W", "W", "W", "W", "W", "W", "W", "W", "W", "W", "W", "W", "W", "W", "W", "W", "W", "W", "W", "W", "W", "W", "W", "W", "W", "W", "W", "W", "W", "W", "W", "W", "W", "W", "W", "W", "W", "W", "W", "W", "W", "W", "W", "W", "W", "W", "W", "W", "W", "W", "W", "W", "W", "W", "W", "W", "W", "W", "W", "W", "W", "W", "W", "W", "W", "W", "W", "W", "W", "W", "W", "W", "W", "W", "W", "W", "W", "W", "W", "W", "W", "W", "W", "W", "W", "W", "W", "W", "W", "W", "W", "W", "W", "W", "W", "W", "W", "W", "W", "W", "W", "W", "W", "W", "W", "W", "W", "W", "W", "W", "W", "W", "W", "W", "W", "W", "W", "W", "W", "W", "W", "W", "W", "W", "W", "W"], "cell": [[12.6752, 0.0, 0.0], [0.0, 12.6752, 0.0], [0.0, 0.0, 12.6752]], "positions": [[-0.0, -0.0, -0.0], [1.5844, 1.5844, 1.5844], [-0.0, -0.0, 3.1688], [1.5844, 1.5844, 4.7532], [-0.0, -0.0, 6.3376], [1.5844, 1.5844, 7.922], [-0.0, -0.0, 9.5064], [1.5844, 1.5844, 11.0908], [-0.0, 3.1688, -0.0], [1.5844, 4.7532, 1.5844], [-0.0, 3.1688, 3.1688], [1.5844, 4.7532, 4.7532], [-0.0, 3.1688, 6.3376], [1.5844, 4.7532, 7.922], [-0.0, 3.1688, 9.5064], [1.5844, 4.7532, 11.0908], [-0.0, 6.3376, -0.0], [1.5844, 7.922, 1.5844], [-0.0, 6.3376, 3.1688], [1.5844, 7.922, 4.7532], [-0.0, 6.3376, 6.3376], [1.5844, 7.922, 7.922], [-0.0, 6.3376, 9.5064], [1.5844, 7.922, 11.0908], [-0.0, 9.5064, -0.0], [1.5844, 11.0908, 1.5844], [-0.0, 9.5064, 3.1688], [1.5844, 11.0908, 4.7532], [-0.0, 9.5064, 6.3376], [1.5844, 11.0908, 7.922], [-0.0, 9.5064, 9.5064], [1.5844, 11.0908, 11.0908], [3.1688, -0.0, -0.0], [4.7532, 1.5844, 1.5844], [3.1688, -0.0, 3.1688], [4.7532, 1.5844, 4.7532], [3.1688, -0.0, 6.3376], [4.7532, 1.5844, 7.922], [3.1688, -0.0, 9.5064], [4.7532, 1.5844, 11.0908], [3.1688, 3.1688, -0.0], [4.7532, 4.7532, 1.5844], [3.1688, 3.1688, 3.1688], [4.7532, 4.7532, 4.7532], [3.1688, 3.1688, 6.3376], [4.7532, 4.7532, 7.922], [3.1688, 3.1688, 9.5064], [4.7532, 4.7532, 11.0908], [3.1688, 6.3376, -0.0], [4.7532, 7.922, 1.5844], [3.1688, 6.3376, 3.1688], [4.7532, 7.922, 4.7532], [3.1688, 6.3376, 6.3376], [4.7532, 7.922, 7.922], [3.1688, 6.3376, 9.5064], [4.7532, 7.922, 11.0908], [3.1688, 9.5064, -0.0], [4.7532, 11.0908, 1.5844], [3.1688, 9.5064, 3.1688], [4.7532, 11.0908, 4.7532], [3.1688, 9.5064, 6.3376], [4.7532, 11.0908, 7.922], [3.1688, 9.5064, 9.5064], [4.7532, 11.0908, 11.0908], [6.3376, -0.0, -0.0], [7.922, 1.5844, 1.5844], [6.3376, -0.0, 3.1688], [7.922, 1.5844, 4.7532], [6.3376, -0.0, 6.3376], [7.922, 1.5844, 7.922], [6.3376, -0.0, 9.5064], [7.922, 1.5844, 11.0908], [6.3376, 3.1688, -0.0], [7.922, 4.7532, 1.5844], [6.3376, 3.1688, 3.1688], [7.922, 4.7532, 4.7532], [6.3376, 3.1688, 6.3376], [7.922, 4.7532, 7.922], [6.3376, 3.1688, 9.5064], [7.922, 4.7532, 11.0908], [6.3376, 6.3376, -0.0], [7.922, 7.922, 1.5844], [6.3376, 6.3376, 3.1688], [7.922, 7.922, 4.7532], [6.3376, 6.3376, 6.3376], [7.922, 7.922, 7.922], [6.3376, 6.3376, 9.5064], [7.922, 7.922, 11.0908], [6.3376, 9.5064, -0.0], [7.922, 11.0908, 1.5844], [6.3376, 9.5064, 3.1688], [7.922, 11.0908, 4.7532], [6.3376, 9.5064, 6.3376], [7.922, 11.0908, 7.922], [6.3376, 9.5064, 9.5064], [7.922, 11.0908, 11.0908], [9.5064, -0.0, -0.0], [11.0908, 1.5844, 1.5844], [9.5064, -0.0, 3.1688], [11.0908, 1.5844, 4.7532], [9.5064, -0.0, 6.3376], [11.0908, 1.5844, 7.922], [9.5064, -0.0, 9.5064], [11.0908, 1.5844, 11.0908], [9.5064, 3.1688, -0.0], [11.0908, 4.7532, 1.5844], [9.5064, 3.1688, 3.1688], [11.0908, 4.7532, 4.7532], [9.5064, 3.1688, 6.3376], [11.0908, 4.7532, 7.922], [9.5064, 3.1688, 9.5064], [11.0908, 4.7532, 11.0908], [9.5064, 6.3376, -0.0], [11.0908, 7.922, 1.5844], [9.5064, 6.3376, 3.1688], [11.0908, 7.922, 4.7532], [9.5064, 6.3376, 6.3376], [11.0908, 7.922, 7.922], [9.5064, 6.3376, 9.5064], [11.0908, 7.922, 11.0908], [9.5064, 9.5064, -0.0], [11.0908, 11.0908, 1.5844], [9.5064, 9.5064, 3.1688], [11.0908, 11.0908, 4.7532], [9.5064, 9.5064, 6.3376], [11.0908, 11.0908, 7.922], [9.5064, 9.5064, 9.5064], [11.0908, 11.0908, 11.0908]]}}, {"cell": "grain with one Au", "site": "in place of one W, 14 neighbours at 2.79–3.14 Å and the next at 4.49", "energy_from_the_grain_eV": 0.0, "k_mesh": [6, 6, 6], "energy_eV": -1333618.052781622, "stress_GPa": [[-0.1948, -0.0, -0.0], [-0.0, -0.1948, -0.0], [-0.0, -0.0, -0.1948]], "total_site_moment_bohr_magnetons": 0.0, "start_made_by": "relaxation in the learned potential PET-OMat", "start_angstrom": {"symbols": ["Au", "W", "W", "W", "W", "W", "W", "W", "W", "W", "W", "W", "W", "W", "W", "W", "W", "W", "W", "W", "W", "W", "W", "W", "W", "W", "W", "W", "W", "W", "W", "W", "W", "W", "W", "W", "W", "W", "W", "W", "W", "W", "W", "W", "W", "W", "W", "W", "W", "W", "W", "W", "W", "W", "W", "W", "W", "W", "W", "W", "W", "W", "W", "W", "W", "W", "W", "W", "W", "W", "W", "W", "W", "W", "W", "W", "W", "W", "W", "W", "W", "W", "W", "W", "W", "W", "W", "W", "W", "W", "W", "W", "W", "W", "W", "W", "W", "W", "W", "W", "W", "W", "W", "W", "W", "W", "W", "W", "W", "W", "W", "W", "W", "W", "W", "W", "W", "W", "W", "W", "W", "W", "W", "W", "W", "W", "W", "W"], "cell": [[12.6752, 0.0, 0.0], [0.0, 12.6752, 0.0], [0.0, 0.0, 12.6752]], "positions": [[0.000457, 0.001355, 0.004553], [1.611664, 1.612562, 1.61576], [0.000457, 0.001355, 3.151632], [1.584389, 1.585287, 4.760711], [0.000457, 0.001355, 6.342153], [1.584389, 1.585287, 7.923595], [0.000457, 0.001355, 9.532674], [1.611664, 1.612562, 11.068546], [0.000457, 3.148435, 0.004553], [1.584389, 4.757513, 1.588484], [0.000457, 3.171766, 3.174963], [1.584308, 4.754399, 4.757597], [0.000457, 3.168219, 6.342153], [1.584308, 4.754399, 7.926709], [0.000457, 3.171766, 9.509343], [1.584389, 4.757513, 11.095821], [0.000457, 6.338955, 0.004553], [1.584389, 7.920398, 1.588484], [0.000457, 6.338955, 3.171416], [1.584308, 7.923511, 4.757597], [0.000457, 6.338955, 6.342153], [1.584308, 7.923511, 7.926709], [0.000457, 6.338955, 9.512889], [1.584389, 7.920398, 11.095821], [0.000457, 9.529476, 0.004553], [1.611664, 11.065348, 1.61576], [0.000457, 9.506145, 3.174963], [1.584389, 11.092624, 4.760711], [0.000457, 9.509692, 6.342153], [1.584389, 11.092624, 7.923595], [0.000457, 9.506145, 9.509343], [1.611664, 11.065348, 11.068546], [3.147536, 0.001355, 0.004553], [4.756615, 1.585287, 1.588484], [3.170867, 0.001355, 3.174963], [4.753501, 1.585206, 4.757597], [3.167321, 0.001355, 6.342153], [4.753501, 1.585206, 7.926709], [3.170867, 0.001355, 9.509343], [4.756615, 1.585287, 11.095821], [3.170867, 3.171766, 0.004553], [4.753501, 4.754399, 1.588404], [3.175611, 3.176509, 3.179707], [4.754292, 4.75519, 4.758387], [3.169036, 3.169934, 6.342153], [4.754292, 4.75519, 7.925918], [3.175611, 3.176509, 9.504599], [4.753501, 4.754399, 11.095902], [3.167321, 6.338955, 0.004553], [4.753501, 7.923511, 1.588404], [3.169036, 6.338955, 3.173132], [4.754292, 7.922721, 4.758387], [3.170647, 6.338955, 6.342153], [4.754292, 7.922721, 7.925918], [3.169036, 6.338955, 9.511174], [4.753501, 7.923511, 11.095902], [3.170867, 9.506145, 0.004553], [4.756615, 11.092624, 1.588484], [3.175611, 9.501402, 3.179707], [4.753501, 11.092705, 4.757597], [3.169036, 9.507976, 6.342153], [4.753501, 11.092705, 7.926709], [3.175611, 9.501402, 9.504599], [4.756615, 11.092624, 11.095821], [6.338057, 0.001355, 0.004553], [7.919499, 1.585287, 1.588484], [6.338057, 0.001355, 3.171416], [7.922613, 1.585206, 4.757597], [6.338057, 0.001355, 6.342153], [7.922613, 1.585206, 7.926709], [6.338057, 0.001355, 9.512889], [7.919499, 1.585287, 11.095821], [6.338057, 3.168219, 0.004553], [7.922613, 4.754399, 1.588404], [6.338057, 3.169934, 3.173132], [7.921823, 4.75519, 4.758387], [6.338057, 3.171545, 6.342153], [7.921823, 4.75519, 7.925918], [6.338057, 3.169934, 9.511174], [7.922613, 4.754399, 11.095902], [6.338057, 6.338955, 0.004553], [7.922613, 7.923511, 1.588404], [6.338057, 6.338955, 3.174742], [7.921823, 7.922721, 4.758387], [6.338057, 6.338955, 6.342153], [7.921823, 7.922721, 7.925918], [6.338057, 6.338955, 9.509563], [7.922613, 7.923511, 11.095902], [6.338057, 9.509692, 0.004553], [7.919499, 11.092624, 1.588484], [6.338057, 9.507976, 3.173132], [7.922613, 11.092705, 4.757597], [6.338057, 9.506366, 6.342153], [7.922613, 11.092705, 7.926709], [6.338057, 9.507976, 9.511174], [7.919499, 11.092624, 11.095821], [9.528578, 0.001355, 0.004553], [11.06445, 1.612562, 1.61576], [9.505247, 0.001355, 3.174963], [11.091726, 1.585287, 4.760711], [9.508794, 0.001355, 6.342153], [11.091726, 1.585287, 7.923595], [9.505247, 0.001355, 9.509343], [11.06445, 1.612562, 11.068546], [9.505247, 3.171766, 0.004553], [11.091726, 4.757513, 1.588484], [9.500504, 3.176509, 3.179707], [11.091806, 4.754399, 4.757597], [9.507078, 3.169934, 6.342153], [11.091806, 4.754399, 7.926709], [9.500504, 3.176509, 9.504599], [11.091726, 4.757513, 11.095821], [9.508794, 6.338955, 0.004553], [11.091726, 7.920398, 1.588484], [9.507078, 6.338955, 3.173132], [11.091806, 7.923511, 4.757597], [9.505468, 6.338955, 6.342153], [11.091806, 7.923511, 7.926709], [9.507078, 6.338955, 9.511174], [11.091726, 7.920398, 11.095821], [9.505247, 9.506145, 0.004553], [11.06445, 11.065348, 1.61576], [9.500504, 9.501402, 3.179707], [11.091726, 11.092624, 4.760711], [9.507078, 9.507976, 6.342153], [11.091726, 11.092624, 7.923595], [9.500504, 9.501402, 9.504599], [11.06445, 11.065348, 11.068546]]}, "relaxed_by_dft_angstrom": {"symbols": ["Au", "W", "W", "W", "W", "W", "W", "W", "W", "W", "W", "W", "W", "W", "W", "W", "W", "W", "W", "W", "W", "W", "W", "W", "W", "W", "W", "W", "W", "W", "W", "W", "W", "W", "W", "W", "W", "W", "W", "W", "W", "W", "W", "W", "W", "W", "W", "W", "W", "W", "W", "W", "W", "W", "W", "W", "W", "W", "W", "W", "W", "W", "W", "W", "W", "W", "W", "W", "W", "W", "W", "W", "W", "W", "W", "W", "W", "W", "W", "W", "W", "W", "W", "W", "W", "W", "W", "W", "W", "W", "W", "W", "W", "W", "W", "W", "W", "W", "W", "W", "W", "W", "W", "W", "W", "W", "W", "W", "W", "W", "W", "W", "W", "W", "W", "W", "W", "W", "W", "W", "W", "W", "W", "W", "W", "W", "W", "W"], "cell": [[12.6752, 0.0, 0.0], [0.0, 12.6752, 0.0], [0.0, 0.0, 12.6752]], "positions": [[0.000457, 0.001355, 0.004553], [1.613948, 1.614846, 1.618044], [0.000457, 0.001355, 3.141737], [1.585023, 1.585921, 4.76283], [0.000457, 0.001355, 6.342153], [1.585023, 1.585921, 7.921476], [0.000457, 0.001355, 9.542569], [1.613948, 1.614846, 11.066262], [0.000457, 3.138539, 0.004553], [1.585023, 4.759632, 1.589119], [0.000457, 3.174255, 3.177453], [1.584105, 4.755227, 4.758425], [0.000457, 3.169595, 6.342153], [1.584105, 4.755227, 7.925881], [0.000457, 3.174255, 9.506853], [1.585023, 4.759632, 11.095187], [0.000457, 6.338955, 0.004553], [1.585023, 7.918278, 1.589119], [0.000457, 6.338955, 3.172793], [1.584105, 7.922683, 4.758425], [0.000457, 6.338955, 6.342153], [1.584105, 7.922683, 7.925881], [0.000457, 6.338955, 9.511513], [1.585023, 7.918278, 11.095187], [0.000457, 9.539371, 0.004553], [1.613948, 11.063064, 1.618044], [0.000457, 9.503655, 3.177453], [1.585023, 11.091989, 4.76283], [0.000457, 9.508315, 6.342153], [1.585023, 11.091989, 7.921476], [0.000457, 9.503655, 9.506853], [1.613948, 11.063064, 11.066262], [3.137641, 0.001355, 0.004553], [4.758734, 1.585921, 1.589119], [3.173357, 0.001355, 3.177453], [4.754329, 1.585004, 4.758425], [3.168697, 0.001355, 6.342153], [4.754329, 1.585004, 7.925881], [3.173357, 0.001355, 9.506853], [4.758734, 1.585921, 11.095187], [3.173357, 3.174255, 0.004553], [4.754329, 4.755227, 1.588201], [3.175684, 3.176582, 3.17978], [4.753812, 4.75471, 4.757907], [3.169643, 3.170541, 6.342153], [4.753812, 4.75471, 7.926398], [3.175684, 3.176582, 9.504526], [4.754329, 4.755227, 11.096105], [3.168697, 6.338955, 0.004553], [4.754329, 7.922683, 1.588201], [3.169643, 6.338955, 3.173738], [4.753812, 7.923201, 4.757907], [3.170776, 6.338955, 6.342153], [4.753812, 7.923201, 7.926398], [3.169643, 6.338955, 9.510567], [4.754329, 7.922683, 11.096105], [3.173357, 9.503655, 0.004553], [4.758734, 11.091989, 1.589119], [3.175684, 9.501328, 3.17978], [4.754329, 11.092907, 4.758425], [3.169643, 9.50737, 6.342153], [4.754329, 11.092907, 7.925881], [3.175684, 9.501328, 9.504526], [4.758734, 11.091989, 11.095187], [6.338057, 0.001355, 0.004553], [7.91738, 1.585921, 1.589119], [6.338057, 0.001355, 3.172793], [7.921785, 1.585004, 4.758425], [6.338057, 0.001355, 6.342153], [7.921785, 1.585004, 7.925881], [6.338057, 0.001355, 9.511513], [7.91738, 1.585921, 11.095187], [6.338057, 3.169595, 0.004553], [7.921785, 4.755227, 1.588201], [6.338057, 3.170541, 3.173738], [7.922303, 4.75471, 4.757907], [6.338057, 3.171675, 6.342153], [7.922303, 4.75471, 7.926398], [6.338057, 3.170541, 9.510567], [7.921785, 4.755227, 11.096105], [6.338057, 6.338955, 0.004553], [7.921785, 7.922683, 1.588201], [6.338057, 6.338955, 3.174872], [7.922303, 7.923201, 4.757907], [6.338057, 6.338955, 6.342153], [7.922303, 7.923201, 7.926398], [6.338057, 6.338955, 9.509434], [7.921785, 7.922683, 11.096105], [6.338057, 9.508315, 0.004553], [7.91738, 11.091989, 1.589119], [6.338057, 9.50737, 3.173738], [7.921785, 11.092907, 4.758425], [6.338057, 9.506236, 6.342153], [7.921785, 11.092907, 7.925881], [6.338057, 9.50737, 9.510567], [7.91738, 11.091989, 11.095187], [9.538473, 0.001355, 0.004553], [11.062166, 1.614846, 1.618044], [9.502757, 0.001355, 3.177453], [11.091091, 1.585921, 4.76283], [9.507417, 0.001355, 6.342153], [11.091091, 1.585921, 7.921476], [9.502757, 0.001355, 9.506853], [11.062166, 1.614846, 11.066262], [9.502757, 3.174255, 0.004553], [11.091091, 4.759632, 1.589119], [9.50043, 3.176582, 3.17978], [11.092009, 4.755227, 4.758425], [9.506472, 3.170541, 6.342153], [11.092009, 4.755227, 7.925881], [9.50043, 3.176582, 9.504526], [11.091091, 4.759632, 11.095187], [9.507417, 6.338955, 0.004553], [11.091091, 7.918278, 1.589119], [9.506472, 6.338955, 3.173738], [11.092009, 7.922683, 4.758425], [9.505338, 6.338955, 6.342153], [11.092009, 7.922683, 7.925881], [9.506472, 6.338955, 9.510567], [11.091091, 7.918278, 11.095187], [9.502757, 9.503655, 0.004553], [11.062166, 11.063064, 1.618044], [9.50043, 9.501328, 3.17978], [11.091091, 11.091989, 4.76283], [9.506472, 9.50737, 6.342153], [11.091091, 11.091989, 7.921476], [9.50043, 9.501328, 9.504526], [11.062166, 11.063064, 11.066262]]}}, {"cell": "clean Σ3(111) tilt boundary", "k_mesh": [5, 5, 2], "energy_eV": -998118.0298213629, "stress_GPa": [[3.2011, 0.0045, -0.0], [0.0045, 3.2063, 0.0], [-0.0, 0.0, 0.6049]], "total_site_moment_bohr_magnetons": 0.0, "start_made_by": "relaxation in the learned potential PET-OMat", "start_angstrom": {"symbols": ["W", "W", "W", "W", "W", "W", "W", "W", "W", "W", "W", "W", "W", "W", "W", "W", "W", "W", "W", "W", "W", "W", "W", "W", "W", "W", "W", "W", "W", "W", "W", "W", "W", "W", "W", "W", "W", "W", "W", "W", "W", "W", "W", "W", "W", "W", "W", "W", "W", "W", "W", "W", "W", "W", "W", "W", "W", "W", "W", "W", "W", "W", "W", "W", "W", "W", "W", "W", "W", "W", "W", "W", "W", "W", "W", "W", "W", "W", "W", "W", "W", "W", "W", "W", "W", "W", "W", "W", "W", "W", "W", "W", "W", "W", "W", "W"], "cell": [[8.96272, -0.0, -0.0], [4.48136, 7.761943, -0.0], [-2.24068, 1.293657, 22.683283]], "positions": [[3.373783, 1.951391, 17.48035], [5.614534, 3.245007, 18.725477], [7.855053, 4.538757, 19.48855], [3.374066, 1.951228, 20.377689], [5.614447, 3.245057, 21.345914], [7.854928, 4.538829, 22.229298], [1.132801, 0.657908, 0.478503], [3.373283, 1.95168, 1.361887], [5.613664, 3.245509, 2.330112], [1.132676, 0.65798, 3.219251], [3.373195, 1.95173, 3.982324], [5.613946, 3.245346, 5.227451], [5.614208, 3.245195, 16.236951], [3.373164, 4.539063, 15.473301], [3.37325, 1.951699, 14.583852], [5.613972, 3.245331, 13.614098], [3.37338, 4.538938, 12.741907], [3.373524, 1.95154, 11.819066], [5.614205, 3.245197, 10.888735], [1.132989, 0.657799, 9.965894], [3.373757, 1.951406, 9.093703], [5.614479, 3.245039, 8.123949], [1.133206, 0.657674, 7.2345], [3.373521, 1.951542, 6.47085], [5.614463, 5.832362, 17.48035], [7.855214, 7.125979, 18.725477], [10.095733, 8.419729, 19.48855], [5.614745, 5.832199, 20.377689], [7.855127, 7.126029, 21.345914], [10.095608, 8.419801, 22.229298], [3.373481, 4.538879, 0.478503], [5.613963, 5.832651, 1.361887], [7.854344, 7.126481, 2.330112], [3.373356, 4.538952, 3.219251], [5.613875, 5.832702, 3.982324], [7.854626, 7.126318, 5.227451], [7.854888, 7.126167, 16.236951], [5.613844, 8.420034, 15.473301], [5.61393, 5.83267, 14.583852], [7.854652, 7.126303, 13.614098], [5.61406, 8.419909, 12.741907], [5.614204, 5.832512, 11.819066], [7.854885, 7.126169, 10.888735], [3.373669, 4.538771, 9.965894], [5.614437, 5.832377, 9.093703], [7.855159, 7.12601, 8.123949], [3.373886, 4.538646, 7.2345], [5.614201, 5.832514, 6.47085], [-1.107577, 1.951391, 17.48035], [1.133174, 3.245007, 18.725477], [3.373693, 4.538757, 19.48855], [-1.107294, 1.951228, 20.377689], [1.133087, 3.245057, 21.345914], [3.373568, 4.538829, 22.229298], [5.614161, 0.657908, 0.478503], [7.854642, 1.95168, 1.361887], [10.095024, 3.245509, 2.330112], [5.614036, 0.65798, 3.219251], [7.854555, 1.95173, 3.982324], [10.095306, 3.245346, 5.227451], [1.132848, 3.245195, 16.236951], [7.854524, 4.539063, 15.473301], [7.85461, 1.951699, 14.583852], [1.132612, 3.245331, 13.614098], [7.85474, 4.538938, 12.741907], [7.854884, 1.95154, 11.819066], [1.132845, 3.245197, 10.888735], [5.614349, 0.657799, 9.965894], [7.855117, 1.951406, 9.093703], [1.133119, 3.245039, 8.123949], [5.614566, 0.657674, 7.2345], [7.854881, 1.951542, 6.47085], [1.133103, 5.832362, 17.48035], [3.373854, 7.125979, 18.725477], [5.614373, 8.419729, 19.48855], [1.133386, 5.832199, 20.377689], [3.373767, 7.126029, 21.345914], [5.614248, 8.419801, 22.229298], [7.854841, 4.538879, 0.478503], [10.095322, 5.832651, 1.361887], [12.335704, 7.126481, 2.330112], [7.854716, 4.538952, 3.219251], [10.095235, 5.832702, 3.982324], [12.335986, 7.126318, 5.227451], [3.373528, 7.126167, 16.236951], [10.095204, 8.420034, 15.473301], [10.09529, 5.83267, 14.583852], [3.373292, 7.126303, 13.614098], [10.09542, 8.419909, 12.741907], [10.095564, 5.832512, 11.819066], [3.373525, 7.126169, 10.888735], [7.855029, 4.538771, 9.965894], [10.095797, 5.832377, 9.093703], [3.373799, 7.12601, 8.123949], [7.855245, 4.538646, 7.2345], [10.095561, 5.832514, 6.47085]]}, "relaxed_by_dft_angstrom": {"symbols": ["W", "W", "W", "W", "W", "W", "W", "W", "W", "W", "W", "W", "W", "W", "W", "W", "W", "W", "W", "W", "W", "W", "W", "W", "W", "W", "W", "W", "W", "W", "W", "W", "W", "W", "W", "W", "W", "W", "W", "W", "W", "W", "W", "W", "W", "W", "W", "W", "W", "W", "W", "W", "W", "W", "W", "W", "W", "W", "W", "W", "W", "W", "W", "W", "W", "W", "W", "W", "W", "W", "W", "W", "W", "W", "W", "W", "W", "W", "W", "W", "W", "W", "W", "W", "W", "W", "W", "W", "W", "W", "W", "W", "W", "W", "W", "W"], "cell": [[8.96272, 0.0, 0.0], [4.48136, 7.761943, 0.0], [-2.24068, 1.293657, 22.683283]], "positions": [[3.37345, 1.951583, 17.48807], [5.614173, 3.245215, 18.728719], [7.8549, 4.538845, 19.471028], [3.373553, 1.951524, 20.388191], [5.614162, 3.245222, 21.335154], [7.854886, 4.538853, 22.244527], [1.132843, 0.657884, 0.463274], [3.373567, 1.951516, 1.372647], [5.614177, 3.245213, 2.31961], [1.132829, 0.657892, 3.236773], [3.373556, 1.951522, 3.979082], [5.61428, 3.245154, 5.219731], [5.614155, 3.245226, 16.237531], [3.373458, 4.538893, 15.479676], [3.373469, 1.951572, 14.577424], [5.614112, 3.245251, 13.626086], [3.373487, 4.538876, 12.730171], [3.373558, 1.951521, 11.828872], [5.614171, 3.245217, 10.878929], [1.132883, 0.657861, 9.97763], [3.373617, 1.951486, 9.081715], [5.614261, 3.245165, 8.130377], [1.132911, 0.657844, 7.228125], [3.373575, 1.951511, 6.47027], [5.61413, 5.832555, 17.48807], [7.854853, 7.126187, 18.728719], [10.09558, 8.419817, 19.471028], [5.614233, 5.832495, 20.388191], [7.854842, 7.126193, 21.335154], [10.095566, 8.419825, 22.244527], [3.373523, 4.538855, 0.463274], [5.614247, 5.832487, 1.372647], [7.854857, 7.126185, 2.31961], [3.373509, 4.538863, 3.236773], [5.614236, 5.832494, 3.979082], [7.85496, 7.126125, 5.219731], [7.854835, 7.126198, 16.237531], [5.614138, 8.419864, 15.479676], [5.614149, 5.832544, 14.577424], [7.854792, 7.126222, 13.626086], [5.614167, 8.419848, 12.730171], [5.614238, 5.832492, 11.828872], [7.854851, 7.126188, 10.878929], [3.373563, 4.538832, 9.97763], [5.614297, 5.832458, 9.081715], [7.854941, 7.126136, 8.130377], [3.373591, 4.538816, 7.228125], [5.614255, 5.832483, 6.47027], [-1.10791, 1.951583, 17.48807], [1.132813, 3.245215, 18.728719], [3.37354, 4.538845, 19.471028], [-1.107807, 1.951524, 20.388191], [1.132802, 3.245222, 21.335154], [3.373526, 4.538853, 22.244527], [5.614203, 0.657884, 0.463274], [7.854927, 1.951516, 1.372647], [10.095537, 3.245213, 2.31961], [5.614189, 0.657892, 3.236773], [7.854916, 1.951522, 3.979082], [10.09564, 3.245154, 5.219731], [1.132795, 3.245226, 16.237531], [7.854818, 4.538893, 15.479676], [7.854829, 1.951572, 14.577424], [1.132752, 3.245251, 13.626086], [7.854847, 4.538876, 12.730171], [7.854918, 1.951521, 11.828872], [1.132811, 3.245217, 10.878929], [5.614243, 0.657861, 9.97763], [7.854977, 1.951486, 9.081715], [1.132901, 3.245165, 8.130377], [5.614271, 0.657844, 7.228125], [7.854935, 1.951511, 6.47027], [1.13277, 5.832555, 17.48807], [3.373493, 7.126187, 18.728719], [5.61422, 8.419817, 19.471028], [1.132873, 5.832495, 20.388191], [3.373482, 7.126193, 21.335154], [5.614206, 8.419825, 22.244527], [7.854883, 4.538855, 0.463274], [10.095607, 5.832487, 1.372647], [12.336217, 7.126185, 2.31961], [7.854869, 4.538863, 3.236773], [10.095596, 5.832494, 3.979082], [12.33632, 7.126125, 5.219731], [3.373475, 7.126198, 16.237531], [10.095498, 8.419864, 15.479676], [10.095509, 5.832544, 14.577424], [3.373432, 7.126222, 13.626086], [10.095527, 8.419848, 12.730171], [10.095598, 5.832492, 11.828872], [3.373491, 7.126188, 10.878929], [7.854923, 4.538832, 9.97763], [10.095657, 5.832458, 9.081715], [3.373581, 7.126136, 8.130377], [7.854951, 4.538816, 7.228125], [10.095615, 5.832483, 6.47027]]}}, {"cell": "Σ3(111) tilt boundary with one Au", "site": "in place of one W, 0.0 Å from site 3, 14 neighbours at 2.90–3.25 Å and the next at 4.48", "energy_from_the_grain_eV": -1.715, "k_mesh": [5, 5, 2], "energy_eV": -1000883.8316946644, "stress_GPa": [[2.9493, 0.0023, -0.0051], [0.0023, 2.9519, 0.0029], [-0.0051, 0.0029, 1.0364]], "total_site_moment_bohr_magnetons": 0.0, "start_made_by": "relaxation in the learned potential PET-OMat", "start_angstrom": {"symbols": ["W", "W", "W", "W", "W", "W", "W", "W", "W", "W", "W", "W", "W", "W", "W", "W", "W", "W", "W", "W", "W", "W", "W", "W", "W", "W", "W", "W", "W", "W", "W", "W", "W", "W", "W", "W", "W", "W", "W", "W", "W", "W", "W", "W", "W", "W", "W", "W", "W", "W", "W", "W", "W", "W", "W", "W", "W", "W", "W", "Au", "W", "W", "W", "W", "W", "W", "W", "W", "W", "W", "W", "W", "W", "W", "W", "W", "W", "W", "W", "W", "W", "W", "W", "W", "W", "W", "W", "W", "W", "W", "W", "W", "W", "W", "W", "W"], "cell": [[8.96272, 0.0, 0.0], [4.48136, 7.761943, 0.0], [-2.24068, 1.293657, 22.683283]], "positions": [[3.374962, 1.955151, 17.492703], [5.61613, 3.248205, 18.733406], [7.85679, 4.542195, 19.473893], [3.375849, 1.95464, 20.392139], [5.616323, 3.248393, 21.339561], [7.857173, 4.541974, 22.242387], [1.135256, 0.664536, 0.469263], [3.380206, 1.952124, 1.373461], [5.616814, 3.260231, 2.316395], [1.13517, 0.664348, 3.262238], [3.41641, 1.931221, 3.966322], [5.61587, 3.257926, 5.224521], [5.613684, 3.250098, 16.242751], [3.372993, 4.543679, 15.485033], [3.373397, 1.956055, 14.583835], [5.613934, 3.250059, 13.631115], [3.373094, 4.543187, 12.735972], [3.373395, 1.956057, 11.833788], [5.61404, 3.253702, 10.884472], [1.132722, 0.665949, 9.981174], [3.377905, 1.953452, 9.089963], [5.613878, 3.261412, 8.144178], [1.132151, 0.66575, 7.212747], [3.4122, 1.933653, 6.492481], [5.615351, 5.836291, 17.49307], [7.857089, 7.12966, 18.733406], [10.0978, 8.422976, 19.475462], [5.616761, 5.835477, 20.392379], [7.857023, 7.129398, 21.339561], [10.101302, 8.420955, 22.248244], [3.372815, 4.540101, 0.469263], [5.616382, 5.835696, 1.384282], [7.847016, 7.123055, 2.316395], [3.372936, 4.54027, 3.262238], [5.616677, 5.835526, 3.989418], [7.848541, 7.125025, 5.224521], [7.854227, 7.130832, 16.242751], [5.613607, 8.424536, 15.485033], [5.613938, 5.837108, 14.583344], [7.854386, 7.130635, 13.631115], [5.614083, 8.424695, 12.735972], [5.614178, 5.836968, 11.832386], [7.851284, 7.128722, 10.884472], [3.370324, 4.54159, 9.981174], [5.613891, 5.837134, 9.08028], [7.844526, 7.125007, 8.144178], [3.37021, 4.542183, 7.212747], [5.613335, 5.837455, 6.471866], [-1.106489, 1.954897, 17.493135], [1.135356, 3.248189, 18.733638], [3.375584, 4.542533, 19.475274], [-1.10549, 1.954769, 20.392349], [1.134837, 3.248489, 21.339564], [3.375951, 4.545857, 22.248153], [5.616572, 0.660958, 0.463888], [7.852396, 1.952052, 1.373442], [10.09825, 3.248088, 2.313902], [5.616353, 0.661085, 3.243982], [7.818564, 1.93119, 3.965721], [10.098082, 3.248185, 5.223948], [1.132295, 3.249956, 16.243061], [7.854295, 4.543636, 15.48511], [7.854509, 1.956026, 14.583805], [1.132543, 3.249814, 13.631745], [7.855168, 4.543132, 12.736044], [7.854938, 1.955954, 11.833728], [1.132662, 3.249744, 10.889147], [5.614037, 0.662421, 9.985578], [7.850004, 1.953357, 9.090043], [1.132455, 3.249864, 8.146107], [5.61344, 0.662765, 7.228462], [7.815741, 1.934291, 6.492053], [1.134456, 5.83633, 17.493135], [3.37577, 7.129314, 18.73369], [5.615894, 8.422865, 19.475274], [1.135068, 5.835528, 20.392349], [3.375614, 7.129404, 21.341229], [5.613199, 8.420885, 22.248153], [7.860183, 4.540237, 0.469574], [10.097724, 5.841074, 1.373442], [12.349005, 7.123243, 2.316226], [7.86047, 4.54007, 3.262956], [10.098874, 5.880804, 3.965721], [12.345604, 7.125207, 5.224251], [3.373076, 7.13087, 16.242783], [10.09504, 8.42457, 15.485039], [10.095337, 5.837256, 14.583805], [3.373476, 7.130638, 13.631126], [10.095425, 8.424349, 12.736285], [10.095616, 5.83692, 11.833728], [3.376961, 7.128626, 10.884306], [7.857653, 4.541698, 9.981326], [10.095396, 5.842492, 9.090043], [3.383122, 7.125069, 8.143954], [7.85647, 4.542381, 7.213558], [10.094778, 5.881698, 6.492053]]}, "relaxed_by_dft_angstrom": {"symbols": ["W", "W", "W", "W", "W", "W", "W", "W", "W", "W", "W", "W", "W", "W", "W", "W", "W", "W", "W", "W", "W", "W", "W", "W", "W", "W", "W", "W", "W", "W", "W", "W", "W", "W", "W", "W", "W", "W", "W", "W", "W", "W", "W", "W", "W", "W", "W", "W", "W", "W", "W", "W", "W", "W", "W", "W", "W", "W", "W", "Au", "W", "W", "W", "W", "W", "W", "W", "W", "W", "W", "W", "W", "W", "W", "W", "W", "W", "W", "W", "W", "W", "W", "W", "W", "W", "W", "W", "W", "W", "W", "W", "W", "W", "W", "W", "W"], "cell": [[8.96272, 0.0, 0.0], [4.48136, 7.761943, 0.0], [-2.24068, 1.293657, 22.683283]], "positions": [[3.374391, 1.955481, 17.495697], [5.613879, 3.246528, 18.733167], [7.856761, 4.542212, 19.484685], [3.376054, 1.954521, 20.394017], [5.611431, 3.245554, 21.345196], [7.857126, 4.542002, 22.243521], [1.135071, 0.669082, 0.481188], [3.380967, 1.951685, 1.377838], [5.616282, 3.261595, 2.327465], [1.13478, 0.670918, 3.277655], [3.418639, 1.929935, 3.969962], [5.61508, 3.253986, 5.223958], [5.615501, 3.250902, 16.242384], [3.372816, 4.543413, 15.48382], [3.374464, 1.955439, 14.585805], [5.613971, 3.252348, 13.627894], [3.371892, 4.542238, 12.73709], [3.376822, 1.954078, 11.828279], [5.614091, 3.253654, 10.883414], [1.132782, 0.670417, 9.969485], [3.379756, 1.952384, 9.085285], [5.614268, 3.262393, 8.132837], [1.133088, 0.671095, 7.195189], [3.414783, 1.932161, 6.491106], [5.615257, 5.836345, 17.490819], [7.857415, 7.132447, 18.733167], [10.100068, 8.421667, 19.481517], [5.618579, 5.834427, 20.388811], [7.857035, 7.135055, 21.345196], [10.102027, 8.420536, 22.249434], [3.368785, 4.53799, 0.481188], [5.616192, 5.835806, 1.392042], [7.845569, 7.122834, 2.327465], [3.36705, 4.537324, 3.277655], [5.616041, 5.835893, 3.991275], [7.851558, 7.127679, 5.223958], [7.854439, 7.128856, 16.242384], [5.613749, 8.424822, 15.48382], [5.613432, 5.837399, 14.580603], [7.852422, 7.129458, 13.627894], [5.614304, 8.42621, 12.73709], [5.614149, 5.836985, 11.81723], [7.85135, 7.128701, 10.883414], [3.366484, 4.539304, 9.969485], [5.614149, 5.836985, 9.070223], [7.843871, 7.124178, 8.132837], [3.36605, 4.5387, 7.195189], [5.614594, 5.836728, 6.465979], [-1.106891, 1.955462, 17.494263], [1.137635, 3.246873, 18.733437], [3.375875, 4.544804, 19.481319], [-1.105715, 1.956765, 20.38983], [1.139936, 3.245545, 21.345265], [3.375825, 4.547035, 22.249113], [5.616304, 0.661113, 0.47316], [7.851843, 1.951718, 1.377772], [10.09782, 3.248337, 2.32598], [5.616136, 0.661209, 3.246144], [7.813364, 1.930018, 3.969742], [10.095828, 3.249487, 5.224193], [1.131371, 3.25049, 16.242105], [7.855426, 4.542983, 15.481828], [7.853645, 1.954768, 14.584192], [1.132823, 3.249651, 13.625674], [7.856246, 4.54251, 12.736684], [7.851329, 1.954138, 11.828114], [1.132746, 3.249696, 10.888138], [5.614197, 0.662329, 9.978875], [7.848799, 1.952143, 9.085151], [1.13302, 3.249537, 8.135193], [5.614267, 0.662288, 7.225085], [7.813679, 1.931848, 6.490966], [1.133767, 5.836395, 17.494263], [3.375535, 7.129449, 18.736932], [5.614074, 8.421478, 19.481319], [1.133227, 5.834725, 20.38983], [3.375672, 7.12937, 21.353284], [5.612117, 8.420405, 22.249113], [7.86395, 4.538062, 0.481184], [10.097736, 5.841719, 1.377772], [12.349729, 7.122825, 2.327417], [7.865074, 4.537413, 3.277261], [10.097289, 5.885893, 3.969742], [12.341186, 7.127758, 5.224169], [3.373815, 7.130442, 16.245245], [10.095838, 8.42411, 15.483916], [10.095996, 5.838634, 14.584192], [3.375678, 7.129367, 13.627727], [10.095273, 8.424435, 12.737022], [10.095384, 5.840954, 11.828114], [3.376899, 7.128662, 10.883878], [7.861973, 4.539204, 9.969174], [10.095846, 5.844143, 9.085151], [3.384538, 7.124252, 8.132742], [7.863063, 4.538574, 7.194994], [10.095862, 5.884705, 6.490966]]}}, {"cell": "Σ3(111) tilt boundary with one Au", "site": "in place of one W, 0.1 Å from site 1, with like sites only 2.49 Å apart, 11 neighbours at 2.54–2.99 Å and the next at 4.19", "energy_from_the_grain_eV": -1.332, "k_mesh": [5, 5, 2], "energy_eV": -1000883.4503265233, "stress_GPa": [[3.1273, 0.0019, 0.0007], [0.0019, 3.1295, -0.0004], [0.0007, -0.0004, 0.8142]], "total_site_moment_bohr_magnetons": 0.0, "start_made_by": "relaxation in the learned potential PET-OMat", "start_angstrom": {"symbols": ["W", "W", "W", "W", "W", "W", "W", "W", "W", "W", "W", "W", "W", "W", "W", "W", "W", "W", "W", "W", "W", "W", "W", "W", "W", "W", "W", "W", "W", "W", "W", "W", "W", "W", "W", "W", "W", "W", "W", "W", "W", "W", "W", "W", "W", "W", "W", "Au", "W", "W", "W", "W", "W", "W", "W", "W", "W", "W", "W", "W", "W", "W", "W", "W", "W", "W", "W", "W", "W", "W", "W", "W", "W", "W", "W", "W", "W", "W", "W", "W", "W", "W", "W", "W", "W", "W", "W", "W", "W", "W", "W", "W", "W", "W", "W", "W"], "cell": [[8.96272, 0.0, 0.0], [4.48136, 7.761943, 0.0], [-2.24068, 1.293657, 22.683283]], "positions": [[3.374938, 1.955165, 17.492884], [5.617023, 3.248641, 18.734165], [7.857147, 4.541989, 19.476394], [3.376014, 1.954545, 20.391481], [5.617045, 3.248678, 21.338775], [7.857258, 4.541924, 22.249737], [1.13532, 0.660111, 0.466752], [3.373348, 1.956084, 1.375756], [5.616679, 3.253835, 2.319849], [1.134978, 0.641567, 3.251869], [3.382797, 1.950628, 3.98011], [5.616035, 3.210369, 5.184666], [5.613547, 3.248839, 16.243551], [3.372374, 4.543359, 15.486784], [3.372835, 1.956379, 14.582919], [5.613937, 3.247739, 13.632085], [3.372059, 4.542607, 12.736475], [3.375908, 1.954606, 11.829509], [5.614178, 3.243499, 10.888085], [1.132794, 0.660506, 9.978861], [3.378412, 1.953159, 9.083643], [5.613549, 3.270545, 8.11506], [1.132127, 0.711939, 7.228066], [3.367678, 1.959357, 6.470499], [5.615577, 5.836161, 17.495947], [7.857158, 7.128668, 18.734165], [10.097905, 8.422916, 19.475513], [5.616275, 5.835757, 20.394559], [7.857137, 7.12863, 21.338775], [10.09855, 8.422543, 22.248472], [3.376679, 4.542259, 0.466752], [5.616448, 5.835658, 1.381091], [7.852487, 7.126369, 2.319849], [3.392568, 4.551826, 3.251869], [5.616933, 5.835378, 4.019465], [7.889808, 7.14866, 5.184666], [7.855249, 7.13158, 16.243551], [5.613574, 8.425231, 15.486784], [5.61391, 5.837123, 14.590669], [7.856397, 7.131792, 13.632085], [5.614068, 8.425881, 12.736475], [5.614083, 5.837023, 11.861642], [7.860189, 7.133703, 10.888085], [3.375074, 4.544249, 9.978861], [5.61373, 5.837227, 9.184976], [7.836452, 7.120725, 8.11506], [3.330198, 4.519109, 7.228066], [5.614377, 5.836854, 6.555393], [-1.106344, 1.955091, 17.493332], [1.134746, 3.248541, 18.733717], [3.375504, 4.542245, 19.475464], [-1.105374, 1.954088, 20.394356], [1.134354, 3.248768, 21.338635], [3.375933, 4.542351, 22.248479], [5.616817, 0.660816, 0.461358], [7.859693, 1.956227, 1.375851], [10.098076, 3.248188, 2.329645], [5.616397, 0.661059, 3.217677], [7.850713, 1.950514, 3.980322], [10.096991, 3.248815, 5.19784], [1.13234, 3.24993, 16.242697], [7.854837, 4.543323, 15.486808], [7.855023, 1.956399, 14.582957], [1.13256, 3.249804, 13.631212], [7.856136, 4.542573, 12.736467], [7.852497, 1.954506, 11.829519], [1.132696, 3.249725, 10.8829], [5.614049, 0.662414, 9.967656], [7.849691, 1.953231, 9.083631], [1.132396, 3.249898, 8.154678], [5.61353, 0.662712, 7.234068], [7.859417, 1.959533, 6.470783], [1.134361, 5.836107, 17.493332], [3.375996, 7.129184, 18.73477], [5.616104, 8.423078, 19.475464], [1.135715, 5.835767, 20.394356], [3.375749, 7.129325, 21.341562], [5.616227, 8.422653, 22.248479], [7.856469, 4.542381, 0.466818], [10.097757, 5.832667, 1.375851], [12.343744, 7.126281, 2.319808], [7.839973, 4.551905, 3.252381], [10.098214, 5.8433, 3.980322], [12.304942, 7.148683, 5.184553], [3.37198, 7.131502, 16.243639], [10.095004, 8.424591, 15.485128], [10.095272, 5.836625, 14.582957], [3.371525, 7.131765, 13.632432], [10.095502, 8.424304, 12.736634], [10.095648, 5.839758, 11.829519], [3.368158, 7.133708, 10.887976], [7.852959, 4.544407, 9.97883], [10.095349, 5.842825, 9.083631], [3.390756, 7.120662, 8.11469], [7.896632, 4.519193, 7.228518], [10.094756, 5.831253, 6.470783]]}, "relaxed_by_dft_angstrom": {"symbols": ["W", "W", "W", "W", "W", "W", "W", "W", "W", "W", "W", "W", "W", "W", "W", "W", "W", "W", "W", "W", "W", "W", "W", "W", "W", "W", "W", "W", "W", "W", "W", "W", "W", "W", "W", "W", "W", "W", "W", "W", "W", "W", "W", "W", "W", "W", "W", "Au", "W", "W", "W", "W", "W", "W", "W", "W", "W", "W", "W", "W", "W", "W", "W", "W", "W", "W", "W", "W", "W", "W", "W", "W", "W", "W", "W", "W", "W", "W", "W", "W", "W", "W", "W", "W", "W", "W", "W", "W", "W", "W", "W", "W", "W", "W", "W", "W"], "cell": [[8.96272, 0.0, 0.0], [4.48136, 7.761943, 0.0], [-2.24068, 1.293657, 22.683283]], "positions": [[3.375519, 1.95483, 17.494455], [5.617732, 3.249725, 18.734935], [7.85718, 4.541971, 19.478878], [3.376034, 1.954532, 20.388792], [5.617073, 3.248741, 21.342384], [7.857361, 4.541866, 22.253268], [1.135312, 0.656107, 0.469645], [3.372745, 1.956431, 1.380006], [5.616654, 3.24919, 2.326501], [1.135147, 0.643067, 3.256284], [3.382307, 1.950911, 3.988692], [5.615071, 3.239958, 5.181279], [5.613592, 3.246919, 16.243885], [3.372082, 4.542759, 15.490364], [3.372663, 1.956479, 14.583389], [5.614028, 3.249859, 13.630767], [3.37055, 4.542029, 12.738837], [3.375381, 1.954909, 11.828606], [5.613908, 3.241856, 10.884987], [1.132598, 0.659579, 9.976349], [3.380886, 1.951731, 9.078736], [5.613991, 3.275192, 8.107679], [1.132709, 0.708751, 7.204744], [3.369416, 1.958354, 6.471415], [5.615016, 5.836484, 17.493276], [7.856574, 7.127512, 18.734935], [10.096786, 8.423562, 19.478449], [5.616593, 5.835574, 20.394183], [7.857097, 7.128575, 21.342384], [10.097887, 8.422926, 22.250051], [3.380143, 4.544268, 0.469645], [5.616558, 5.835595, 1.385222], [7.856498, 7.128713, 2.326501], [3.391353, 4.550931, 3.256284], [5.616252, 5.835771, 4.03487], [7.863701, 7.1347, 5.181279], [7.856933, 7.132501, 16.243885], [5.613948, 8.425785, 15.490364], [5.613844, 5.837161, 14.589322], [7.854605, 7.130653, 13.630767], [5.613815, 8.427477, 12.738837], [5.614006, 5.837068, 11.853717], [7.861476, 7.134759, 10.884987], [3.375779, 4.544881, 9.976349], [5.613926, 5.837114, 9.189667], [7.832648, 7.118019, 8.107679], [3.333251, 4.5202, 7.204744], [5.614488, 5.83679, 6.572467], [-1.108054, 1.954786, 17.495883], [1.13378, 3.249098, 18.733888], [3.375636, 4.540835, 19.478377], [-1.105598, 1.954586, 20.394348], [1.134531, 3.248665, 21.342169], [3.375796, 4.541867, 22.250111], [5.616459, 0.661023, 0.467311], [7.860414, 1.956555, 1.380225], [10.097948, 3.248263, 2.326406], [5.616508, 0.660994, 3.224524], [7.850883, 1.950803, 3.988519], [10.096482, 3.249109, 5.193571], [1.133105, 3.249488, 16.242105], [7.856054, 4.54262, 15.490264], [7.85517, 1.956433, 14.58342], [1.132516, 3.249828, 13.63228], [7.857236, 4.541938, 12.739009], [7.852527, 1.954972, 11.828519], [1.13252, 3.249826, 10.881265], [5.614004, 0.66244, 9.953159], [7.847325, 1.951584, 9.078748], [1.132787, 3.249672, 8.157845], [5.614085, 0.662393, 7.210389], [7.858513, 1.958457, 6.471186], [1.13377, 5.837739, 17.495883], [3.376305, 7.129005, 18.735279], [5.617392, 8.42367, 19.478377], [1.135172, 5.835713, 20.394348], [3.375843, 7.129271, 21.345355], [5.616578, 8.423015, 22.250111], [7.853011, 4.544378, 0.469716], [10.097833, 5.831878, 1.380225], [12.339396, 7.128791, 2.326281], [7.841546, 4.550997, 3.257046], [10.098048, 5.843008, 3.988519], [12.329566, 7.134466, 5.180723], [3.371082, 7.13202, 16.244647], [10.09554, 8.424281, 15.484188], [10.095316, 5.83648, 14.58342], [3.373336, 7.130719, 13.630622], [10.095365, 8.424383, 12.737959], [10.09526, 5.8395, 11.828519], [3.366291, 7.134786, 10.885121], [7.852248, 4.544818, 9.97618], [10.095594, 5.845698, 9.078748], [3.395508, 7.117918, 8.107231], [7.895299, 4.519962, 7.205288], [10.095235, 5.832573, 6.471186]]}}, {"cell": "Σ3(111) tilt boundary with one Au", "site": "in place of one W, 0.5 Å from site 2, 3 neighbours at 2.67 Å and the next at 2.92", "energy_from_the_grain_eV": -1.212, "k_mesh": [5, 5, 2], "energy_eV": -1000883.3305145627, "stress_GPa": [[2.8764, 0.0044, 0.0028], [0.0044, 2.8815, -0.0016], [0.0028, -0.0016, 0.926]], "total_site_moment_bohr_magnetons": 0.0, "start_made_by": "relaxation in the learned potential PET-OMat", "start_angstrom": {"symbols": ["W", "W", "W", "W", "W", "W", "W", "W", "W", "W", "W", "W", "W", "W", "W", "W", "W", "W", "W", "W", "W", "W", "W", "W", "W", "W", "W", "W", "W", "W", "W", "W", "W", "W", "W", "W", "W", "W", "W", "W", "W", "W", "W", "W", "W", "W", "W", "W", "W", "W", "W", "W", "W", "W", "W", "W", "W", "W", "W", "W", "W", "W", "W", "W", "W", "W", "W", "W", "W", "W", "Au", "W", "W", "W", "W", "W", "W", "W", "W", "W", "W", "W", "W", "W", "W", "W", "W", "W", "W", "W", "W", "W", "W", "W", "W", "W"], "cell": [[8.96272, 0.0, 0.0], [4.48136, 7.761943, 0.0], [-2.24068, 1.293657, 22.683283]], "positions": [[3.374831, 1.955226, 17.496041], [5.614485, 3.249596, 18.73875], [7.854855, 4.543312, 19.481423], [3.373898, 1.955766, 20.40003], [5.614052, 3.249545, 21.345974], [7.855074, 4.543185, 22.256431], [1.133147, 0.662538, 0.475523], [3.375018, 1.95512, 1.386068], [5.614433, 3.248674, 2.333864], [1.132987, 0.663229, 3.251046], [3.371664, 1.957056, 3.994712], [5.61637, 3.268085, 5.228778], [5.615322, 3.248994, 16.246153], [3.375294, 4.54295, 15.487012], [3.3777, 1.95357, 14.585954], [5.615751, 3.246747, 13.629665], [3.373826, 4.541455, 12.73786], [3.373067, 1.956246, 11.838098], [5.61587, 3.249307, 10.881162], [1.134439, 0.654729, 9.990034], [3.379935, 1.952279, 9.103535], [5.615651, 3.238131, 8.123747], [1.133852, 0.672145, 7.241206], [3.324304, 1.9844, 6.492193], [5.615479, 5.836218, 17.496299], [7.855062, 7.130389, 18.73875], [10.095651, 8.424217, 19.481703], [5.614487, 5.83679, 20.400407], [7.85489, 7.130789, 21.345974], [10.09586, 8.424096, 22.257078], [3.373491, 4.542927, 0.475523], [5.614239, 5.836934, 1.386723], [7.855834, 7.130894, 2.333864], [3.372813, 4.54272, 3.251046], [5.614842, 5.836586, 3.995215], [7.839992, 7.119512, 5.228778], [7.856001, 7.129965, 16.246153], [5.615388, 8.422907, 15.487012], [5.615771, 5.836049, 14.58348], [7.858163, 7.130718, 13.629665], [5.615949, 8.424927, 12.73786], [5.615953, 5.835943, 11.833095], [7.856004, 7.129334, 10.881162], [3.380899, 4.545712, 9.990034], [5.615981, 5.835927, 9.08669], [7.865574, 7.135112, 8.123747], [3.365522, 4.537513, 7.241206], [5.614765, 5.83663, 6.481461], [-1.106515, 1.955156, 17.496141], [1.133171, 3.249451, 18.739346], [3.373628, 4.543373, 19.481742], [-1.107654, 1.955736, 20.400356], [1.132929, 3.24959, 21.345931], [3.373734, 4.543223, 22.25702], [5.614449, 0.662183, 0.475216], [7.853597, 1.955002, 1.385923], [10.096076, 3.249343, 2.330917], [5.614272, 0.662286, 3.263989], [7.858388, 1.957364, 3.994248], [10.097331, 3.248619, 5.225971], [1.13396, 3.248995, 16.246961], [7.855497, 4.542942, 15.487095], [7.85402, 1.953661, 14.585847], [1.134371, 3.248758, 13.636852], [7.858018, 4.541486, 12.737799], [7.858825, 1.956075, 11.837816], [1.134424, 3.248727, 10.88528], [5.615516, 0.661567, 9.97418], [7.85058, 1.951824, 9.102734], [1.134206, 3.248853, 8.161573], [5.61592, 0.661333, 6.712758], [7.907264, 1.985087, 6.491239], [1.134219, 5.836222, 17.496141], [3.373968, 7.130355, 18.738841], [5.614189, 8.424139, 19.481742], [1.133148, 5.836918, 20.400356], [3.373499, 7.130624, 21.346443], [5.614371, 8.424122, 22.25702], [7.855418, 4.542988, 0.475538], [10.095769, 5.838558, 1.385923], [12.336024, 7.130738, 2.333876], [7.855662, 4.542847, 3.250349], [10.096119, 5.833228, 3.994248], [12.354181, 7.120254, 5.229273], [3.37472, 7.12992, 16.246157], [10.096803, 8.423552, 15.489335], [10.097142, 5.838862, 14.585847], [3.373285, 7.130748, 13.629484], [10.097348, 8.423238, 12.719267], [10.097454, 5.833493, 11.837816], [3.375818, 7.129286, 10.881008], [7.850779, 4.545666, 9.990289], [10.097012, 5.842759, 9.102734], [3.365557, 7.13521, 8.123692], [7.864799, 4.537572, 7.241513], [10.096549, 5.777039, 6.491239]]}, "relaxed_by_dft_angstrom": {"symbols": ["W", "W", "W", "W", "W", "W", "W", "W", "W", "W", "W", "W", "W", "W", "W", "W", "W", "W", "W", "W", "W", "W", "W", "W", "W", "W", "W", "W", "W", "W", "W", "W", "W", "W", "W", "W", "W", "W", "W", "W", "W", "W", "W", "W", "W", "W", "W", "W", "W", "W", "W", "W", "W", "W", "W", "W", "W", "W", "W", "W", "W", "W", "W", "W", "W", "W", "W", "W", "W", "W", "Au", "W", "W", "W", "W", "W", "W", "W", "W", "W", "W", "W", "W", "W", "W", "W", "W", "W", "W", "W", "W", "W", "W", "W", "W", "W"], "cell": [[8.96272, 0.0, 0.0], [4.48136, 7.761943, 0.0], [-2.24068, 1.293657, 22.683283]], "positions": [[3.372954, 1.956311, 17.492614], [5.615512, 3.248067, 18.73627], [7.855372, 4.543014, 19.481868], [3.373885, 1.955773, 20.394768], [5.613301, 3.248714, 21.34622], [7.855352, 4.543026, 22.252386], [1.133723, 0.662595, 0.474377], [3.374023, 1.955694, 1.384499], [5.614948, 3.251869, 2.33224], [1.133614, 0.66359, 3.236144], [3.371605, 1.957089, 3.995587], [5.615296, 3.246262, 5.233843], [5.615081, 3.253016, 16.245871], [3.374431, 4.542614, 15.487902], [3.378885, 1.952886, 14.58984], [5.615446, 3.247527, 13.631328], [3.374149, 4.542267, 12.742859], [3.372745, 1.956432, 11.835379], [5.615409, 3.247308, 10.886222], [1.134073, 0.656568, 9.988487], [3.385514, 1.94906, 9.097856], [5.61538, 3.244888, 8.121378], [1.134042, 0.671824, 7.254095], [3.319654, 1.987084, 6.494698], [5.615167, 5.836397, 17.493521], [7.856899, 7.130263, 18.73627], [10.096353, 8.423812, 19.480424], [5.615004, 5.836491, 20.393837], [7.855234, 7.131855, 21.34622], [10.096006, 8.424012, 22.252555], [3.37373, 4.5424, 0.474377], [5.614759, 5.836633, 1.373701], [7.853325, 7.128851, 2.33224], [3.372813, 4.541996, 3.236144], [5.614912, 5.836544, 3.985002], [7.858355, 7.131354, 5.233843], [7.852398, 7.128162, 16.245871], [5.615248, 8.423823, 15.487902], [5.615318, 5.83631, 14.584925], [7.857334, 7.130591, 13.631328], [5.615408, 8.424241, 12.742859], [5.615543, 5.83618, 11.835065], [7.857506, 7.130733, 10.886222], [3.379124, 4.54511, 9.988487], [5.615366, 5.836282, 9.103713], [7.859586, 7.131967, 8.121378], [3.365897, 4.537509, 7.254095], [5.615366, 5.836282, 6.474764], [-1.105493, 1.95633, 17.491327], [1.132706, 3.249718, 18.734709], [3.374226, 4.543131, 19.478449], [-1.106896, 1.955932, 20.395518], [1.134928, 3.248436, 21.344647], [3.37428, 4.542799, 22.252322], [5.61456, 0.662119, 0.482826], [7.855758, 1.955559, 1.384707], [10.096181, 3.249283, 2.334303], [5.614798, 0.661982, 3.252491], [7.8583, 1.957213, 3.995735], [10.096537, 3.249077, 5.229339], [1.134427, 3.248725, 16.243298], [7.856401, 4.54242, 15.488394], [7.852009, 1.952831, 14.590193], [1.133918, 3.249019, 13.634094], [7.856657, 4.542272, 12.742986], [7.858108, 1.956562, 11.83531], [1.134021, 3.24896, 10.885817], [5.615385, 0.661643, 9.97037], [7.845435, 1.949071, 9.097991], [1.134056, 3.248939, 8.15641], [5.615298, 0.661693, 6.769836], [7.911087, 1.987134, 6.494851], [1.133714, 5.83475, 17.491327], [3.372728, 7.13107, 18.735381], [5.614698, 8.423742, 19.478449], [1.133358, 5.836164, 20.395518], [3.374395, 7.130107, 21.345956], [5.615012, 8.423861, 22.252322], [7.855962, 4.542674, 0.474269], [10.096367, 5.836408, 1.384707], [12.339029, 7.129003, 2.331803], [7.856941, 4.542108, 3.235664], [10.096206, 5.83338, 3.995735], [12.334622, 7.131547, 5.233294], [3.378511, 7.127731, 16.245257], [10.096899, 8.423497, 15.500217], [10.096855, 5.841018, 14.590193], [3.373353, 7.130709, 13.63079], [10.096762, 8.423576, 12.726888], [10.096673, 5.833871, 11.83531], [3.373282, 7.13075, 10.886058], [7.851678, 4.545147, 9.988486], [10.096825, 5.848591, 9.097991], [3.371179, 7.131964, 8.121303], [7.864804, 4.537569, 7.254085], [10.096687, 5.772704, 6.494851]]}}, {"cell": "clean Σ5(310) tilt boundary", "k_mesh": [4, 3, 2], "energy_eV": -1122879.6833611936, "stress_GPa": [[5.3505, -0.0, -0.0], [-0.0, 3.3657, -0.0], [-0.0, -0.0, 0.2856]], "total_site_moment_bohr_magnetons": 0.0, "start_made_by": "relaxation in the learned potential PET-OMat", "start_angstrom": {"symbols": ["W", "W", "W", "W", "W", "W", "W", "W", "W", "W", "W", "W", "W", "W", "W", "W", "W", "W", "W", "W", "W", "W", "W", "W", "W", "W", "W", "W", "W", "W", "W", "W", "W", "W", "W", "W", "W", "W", "W", "W", "W", "W", "W", "W", "W", "W", "W", "W", "W", "W", "W", "W", "W", "W", "W", "W", "W", "W", "W", "W", "W", "W", "W", "W", "W", "W", "W", "W", "W", "W", "W", "W", "W", "W", "W", "W", "W", "W", "W", "W", "W", "W", "W", "W", "W", "W", "W", "W", "W", "W", "W", "W", "W", "W", "W", "W", "W", "W", "W", "W", "W", "W", "W", "W", "W", "W", "W", "W"], "cell": [[9.5064, 0.0, 0.0], [0.0, 10.020625, -0.0], [0.0, 0.0, 18.675206]], "positions": [[2.373036, 4.049415, 14.532093], [3.667235, 2.016267, 15.774028], [3.725442, 5.015273, 16.673245], [2.123932, 3.023642, 17.701114], [0.545757, 0.999343, 0.038928], [3.714557, 4.023416, 1.012449], [2.123932, 1.999118, 2.02547], [2.141042, 5.017799, 3.053339], [3.667235, 3.006492, 3.952556], [1.078836, 2.016267, 13.290159], [2.605029, 0.00496, 12.390942], [2.622139, 3.023642, 11.363073], [1.031514, 0.999343, 10.350052], [8.953514, 9.033728, 9.376531], [2.622139, 1.999118, 8.363511], [1.020629, 0.007487, 7.335642], [1.078836, 3.006492, 6.436425], [2.373036, 0.973344, 5.19449], [3.957436, 9.059728, 14.532093], [5.251635, 7.02658, 15.774028], [5.309842, 0.00496, 16.673245], [3.708332, 8.033954, 17.701114], [2.130157, 6.009656, 0.038928], [5.298957, 9.033728, 1.012449], [3.708332, 7.00943, 2.02547], [3.725442, 0.007487, 3.053339], [5.251635, 8.016805, 3.952556], [2.663236, 7.02658, 13.290159], [4.189429, 5.015273, 12.390942], [4.206539, 8.033954, 11.363073], [2.615914, 6.009656, 10.350052], [1.031514, 4.023416, 9.376531], [4.206539, 7.00943, 8.363511], [2.605029, 5.017799, 7.335642], [2.663236, 8.016805, 6.436425], [3.957436, 5.983657, 5.19449], [5.541836, 4.049415, 14.532093], [6.836035, 2.016267, 15.774028], [6.894242, 5.015273, 16.673245], [5.292732, 3.023642, 17.701114], [3.714557, 0.999343, 0.038928], [6.883357, 4.023416, 1.012449], [5.292732, 1.999118, 2.02547], [5.309842, 5.017799, 3.053339], [6.836035, 3.006492, 3.952556], [4.247636, 2.016267, 13.290159], [5.773829, 0.00496, 12.390942], [5.790939, 3.023642, 11.363073], [4.200314, 0.999343, 10.350052], [2.615914, 9.033728, 9.376531], [5.790939, 1.999118, 8.363511], [4.189429, 0.007487, 7.335642], [4.247636, 3.006492, 6.436425], [5.541836, 0.973344, 5.19449], [7.126236, 9.059728, 14.532093], [8.420435, 7.02658, 15.774028], [8.478642, 0.00496, 16.673245], [6.877132, 8.033954, 17.701114], [5.298957, 6.009656, 0.038928], [8.467757, 9.033728, 1.012449], [6.877132, 7.00943, 2.02547], [6.894242, 0.007487, 3.053339], [8.420435, 8.016805, 3.952556], [5.832036, 7.02658, 13.290159], [7.358229, 5.015273, 12.390942], [7.375339, 8.033954, 11.363073], [5.784714, 6.009656, 10.350052], [4.200314, 4.023416, 9.376531], [7.375339, 7.00943, 8.363511], [5.773829, 5.017799, 7.335642], [5.832036, 8.016805, 6.436425], [7.126236, 5.983657, 5.19449], [8.710636, 4.049415, 14.532093], [0.498435, 2.016267, 15.774028], [0.556642, 5.015273, 16.673245], [8.461532, 3.023642, 17.701114], [6.883357, 0.999343, 0.038928], [0.545757, 4.023416, 1.012449], [8.461532, 1.999118, 2.02547], [8.478642, 5.017799, 3.053339], [0.498435, 3.006492, 3.952556], [7.416436, 2.016267, 13.290159], [8.942629, 0.00496, 12.390942], [8.959739, 3.023642, 11.363073], [7.369114, 0.999343, 10.350052], [5.784714, 9.033728, 9.376531], [8.959739, 1.999118, 8.363511], [7.358229, 0.007487, 7.335642], [7.416436, 3.006492, 6.436425], [8.710636, 0.973344, 5.19449], [0.788636, 9.059728, 14.532093], [2.082835, 7.02658, 15.774028], [2.141042, 0.00496, 16.673245], [0.539532, 8.033954, 17.701114], [8.467757, 6.009656, 0.038928], [2.130157, 9.033728, 1.012449], [0.539532, 7.00943, 2.02547], [0.556642, 0.007487, 3.053339], [2.082835, 8.016805, 3.952556], [9.000836, 7.02658, 13.290159], [1.020629, 5.015273, 12.390942], [1.037739, 8.033954, 11.363073], [8.953514, 6.009656, 10.350052], [7.369114, 4.023416, 9.376531], [1.037739, 7.00943, 8.363511], [8.942629, 5.017799, 7.335642], [9.000836, 8.016805, 6.436425], [0.788636, 5.983657, 5.19449]]}, "relaxed_by_dft_angstrom": {"symbols": ["W", "W", "W", "W", "W", "W", "W", "W", "W", "W", "W", "W", "W", "W", "W", "W", "W", "W", "W", "W", "W", "W", "W", "W", "W", "W", "W", "W", "W", "W", "W", "W", "W", "W", "W", "W", "W", "W", "W", "W", "W", "W", "W", "W", "W", "W", "W", "W", "W", "W", "W", "W", "W", "W", "W", "W", "W", "W", "W", "W", "W", "W", "W", "W", "W", "W", "W", "W", "W", "W", "W", "W", "W", "W", "W", "W", "W", "W", "W", "W", "W", "W", "W", "W", "W", "W", "W", "W", "W", "W", "W", "W", "W", "W", "W", "W", "W", "W", "W", "W", "W", "W", "W", "W", "W", "W", "W", "W"], "cell": [[9.5064, 0.0, 0.0], [0.0, 10.020625, 0.0], [0.0, 0.0, 18.675206]], "positions": [[2.373036, 4.037517, 14.532093], [3.594431, 2.003115, 15.765223], [3.662428, 5.007804, 16.67887], [2.076861, 3.022158, 17.704202], [0.490946, 1.002311, 0.036377], [3.659746, 4.020448, 1.015001], [2.076861, 2.000601, 2.022382], [2.078028, 5.025268, 3.047714], [3.594431, 3.019645, 3.961361], [1.15164, 2.003115, 13.298964], [2.668043, -0.002508, 12.385317], [2.66921, 3.022158, 11.359985], [1.086325, 1.002311, 10.352604], [9.008325, 9.030761, 9.37398], [2.66921, 2.000601, 8.366599], [1.083643, 0.014955, 7.341267], [1.15164, 3.019645, 6.42762], [2.373036, 0.985242, 5.19449], [3.957436, 9.047829, 14.532093], [5.178831, 7.013427, 15.765223], [5.246828, -0.002508, 16.67887], [3.661261, 8.032471, 17.704202], [2.075346, 6.012623, 0.036377], [5.244146, 9.030761, 1.015001], [3.661261, 7.010914, 2.022382], [3.662428, 0.014955, 3.047714], [5.178831, 8.029957, 3.961361], [2.73604, 7.013427, 13.298964], [4.252443, 5.007804, 12.385317], [4.25361, 8.032471, 11.359985], [2.670725, 6.012623, 10.352604], [1.086325, 4.020448, 9.37398], [4.25361, 7.010914, 8.366599], [2.668043, 5.025268, 7.341267], [2.73604, 8.029957, 6.42762], [3.957436, 5.995555, 5.19449], [5.541836, 4.037517, 14.532093], [6.763231, 2.003115, 15.765223], [6.831228, 5.007804, 16.67887], [5.245661, 3.022158, 17.704202], [3.659746, 1.002311, 0.036377], [6.828546, 4.020448, 1.015001], [5.245661, 2.000601, 2.022382], [5.246828, 5.025268, 3.047714], [6.763231, 3.019645, 3.961361], [4.32044, 2.003115, 13.298964], [5.836843, -0.002508, 12.385317], [5.83801, 3.022158, 11.359985], [4.255125, 1.002311, 10.352604], [2.670725, 9.030761, 9.37398], [5.83801, 2.000601, 8.366599], [4.252443, 0.014955, 7.341267], [4.32044, 3.019645, 6.42762], [5.541836, 0.985242, 5.19449], [7.126236, 9.047829, 14.532093], [8.347631, 7.013427, 15.765223], [8.415628, -0.002508, 16.67887], [6.830061, 8.032471, 17.704202], [5.244146, 6.012623, 0.036377], [8.412946, 9.030761, 1.015001], [6.830061, 7.010914, 2.022382], [6.831228, 0.014955, 3.047714], [8.347631, 8.029957, 3.961361], [5.90484, 7.013427, 13.298964], [7.421243, 5.007804, 12.385317], [7.42241, 8.032471, 11.359985], [5.839525, 6.012623, 10.352604], [4.255125, 4.020448, 9.37398], [7.42241, 7.010914, 8.366599], [5.836843, 5.025268, 7.341267], [5.90484, 8.029957, 6.42762], [7.126236, 5.995555, 5.19449], [8.710636, 4.037517, 14.532093], [0.425631, 2.003115, 15.765223], [0.493628, 5.007804, 16.67887], [8.414461, 3.022158, 17.704202], [6.828546, 1.002311, 0.036377], [0.490946, 4.020448, 1.015001], [8.414461, 2.000601, 2.022382], [8.415628, 5.025268, 3.047714], [0.425631, 3.019645, 3.961361], [7.48924, 2.003115, 13.298964], [9.005643, -0.002508, 12.385317], [9.00681, 3.022158, 11.359985], [7.423925, 1.002311, 10.352604], [5.839525, 9.030761, 9.37398], [9.00681, 2.000601, 8.366599], [7.421243, 0.014955, 7.341267], [7.48924, 3.019645, 6.42762], [8.710636, 0.985242, 5.19449], [0.788636, 9.047829, 14.532093], [2.010031, 7.013427, 15.765223], [2.078028, -0.002508, 16.67887], [0.492461, 8.032471, 17.704202], [8.412946, 6.012623, 0.036377], [2.075346, 9.030761, 1.015001], [0.492461, 7.010914, 2.022382], [0.493628, 0.014955, 3.047714], [2.010031, 8.029957, 3.961361], [9.07364, 7.013427, 13.298964], [1.083643, 5.007804, 12.385317], [1.08481, 8.032471, 11.359985], [9.008325, 6.012623, 10.352604], [7.423925, 4.020448, 9.37398], [1.08481, 7.010914, 8.366599], [9.005643, 5.025268, 7.341267], [9.07364, 8.029957, 6.42762], [0.788636, 5.995555, 5.19449]]}}, {"cell": "Σ5(310) tilt boundary with one Au", "site": "in place of one W, 0.1 Å from site 1, with like sites only 2.57 Å apart, 13 neighbours at 2.59–3.61 Å and the next at 4.10", "energy_from_the_grain_eV": -1.175, "k_mesh": [4, 3, 2], "energy_eV": -1125644.9467822814, "stress_GPa": [[5.3099, 0.0398, -0.3863], [0.0398, 3.4541, 0.1617], [-0.3863, 0.1617, -0.0511]], "total_site_moment_bohr_magnetons": 0.0, "start_made_by": "relaxation in the learned potential PET-OMat", "start_angstrom": {"symbols": ["W", "W", "W", "W", "W", "W", "W", "W", "W", "W", "W", "W", "W", "W", "W", "W", "W", "W", "W", "W", "W", "W", "W", "W", "W", "W", "W", "W", "W", "W", "W", "W", "W", "W", "W", "W", "W", "W", "W", "W", "W", "W", "W", "W", "W", "W", "W", "W", "W", "W", "W", "W", "W", "W", "W", "W", "W", "W", "W", "W", "W", "W", "W", "W", "W", "W", "W", "W", "W", "W", "W", "W", "W", "W", "W", "W", "W", "W", "W", "W", "W", "W", "W", "W", "W", "W", "W", "W", "W", "W", "W", "Au", "W", "W", "W", "W", "W", "W", "W", "W", "W", "W", "W", "W", "W", "W", "W", "W"], "cell": [[9.5064, 0.0, 0.0], [0.0, 10.020625, 0.0], [0.0, 0.0, 18.675206]], "positions": [[2.371556, 4.001675, 14.562202], [3.616155, 1.983334, 15.777668], [3.723808, 4.953436, 16.69531], [2.09804, 3.013459, 17.708959], [0.512748, 1.003916, 0.041901], [3.682312, 4.016484, 1.021307], [2.093911, 2.001947, 2.028399], [2.092599, 5.027987, 3.042258], [3.607128, 3.022585, 3.966095], [1.121778, 2.00938, 13.294474], [2.641914, 0.01029, 12.384758], [2.648877, 3.032697, 11.359717], [1.067501, 1.005786, 10.352075], [8.98879, 9.034595, 9.372632], [2.653913, 2.004339, 8.370577], [1.07135, 0.017457, 7.342768], [1.138382, 3.022784, 6.434471], [2.37576, 0.991594, 5.202789], [3.965451, 9.103745, 14.514301], [5.202639, 7.019366, 15.791958], [5.271662, -0.010769, 16.694234], [3.727631, 8.04732, 17.773277], [2.10284, 6.0227, 0.016882], [5.275115, 9.033118, 1.038672], [3.680023, 7.004821, 2.036662], [3.675539, 0.015918, 3.058175], [5.191758, 8.029049, 3.967741], [2.672496, 7.005953, 13.266238], [4.215863, 5.028882, 12.402], [4.22048, 8.032953, 11.374375], [2.648689, 6.016333, 10.352806], [1.067311, 4.025127, 9.3784], [4.237274, 7.015421, 8.373677], [2.654455, 5.027736, 7.344972], [2.725862, 8.031806, 6.433468], [3.959709, 5.996784, 5.202403], [5.539726, 4.044385, 14.54068], [6.782594, 2.000105, 15.771775], [6.861478, 5.013215, 16.675514], [5.278619, 3.007546, 17.71637], [3.678205, 1.003055, 0.045934], [6.853004, 4.019094, 1.016931], [5.26324, 2.000016, 2.032546], [5.260774, 5.025141, 3.055605], [6.779212, 3.024358, 3.963572], [4.292647, 2.01156, 13.302629], [5.815167, 0.005334, 12.39086], [5.81539, 3.029475, 11.365677], [4.236032, 1.005081, 10.357174], [2.65311, 9.034006, 9.376698], [5.821262, 2.005407, 8.371768], [4.239985, 0.018279, 7.344841], [4.307108, 3.024426, 6.435901], [5.544727, 0.994253, 5.203408], [7.119788, 9.047329, 14.538722], [8.394601, 7.023571, 15.776396], [8.436336, -0.006047, 16.686334], [6.861077, 8.027121, 17.711073], [5.271705, 6.005949, 0.04608], [8.425642, 9.034737, 1.034997], [6.85069, 7.007943, 2.027284], [6.845951, 0.017523, 3.066043], [8.362468, 8.02875, 3.965757], [5.873527, 7.020482, 13.309525], [7.393592, 5.014998, 12.394897], [7.39286, 8.03837, 11.357013], [5.815859, 6.017948, 10.360234], [4.235916, 4.02626, 9.382055], [7.404992, 7.014317, 8.369506], [5.823242, 5.029179, 7.347335], [5.893515, 8.032294, 6.434533], [7.128625, 5.996885, 5.199679], [8.715914, 4.040377, 14.541359], [0.449159, 1.98103, 15.771007], [0.517836, 4.990575, 16.67329], [8.435263, 3.017468, 17.708781], [6.851152, 0.996671, 0.046749], [0.513462, 4.020658, 1.014708], [8.433376, 2.001435, 2.029523], [8.432886, 5.025887, 3.052718], [0.441738, 3.022566, 3.963407], [7.465426, 2.010957, 13.297643], [8.979133, 0.005171, 12.373596], [8.982783, 3.028546, 11.359419], [7.401214, 1.008133, 10.350617], [5.819594, 9.035879, 9.376323], [8.990363, 2.00477, 8.369202], [7.408312, 0.017618, 7.34423], [7.475125, 3.023435, 6.434455], [8.713964, 0.992466, 5.201012], [0.769513, 9.155933, 14.493215], [2.118439, 7.029707, 15.796468], [2.104017, -0.040127, 16.678644], [0.493652, 8.047746, 17.746025], [8.439718, 6.008449, 0.038222], [2.094695, 9.030354, 1.030196], [0.511549, 7.00802, 2.029527], [0.508282, 0.016386, 3.056095], [2.022541, 8.027627, 3.965565], [9.017112, 7.0277, 13.281161], [1.05509, 5.014136, 12.392132], [1.064328, 8.031912, 11.360654], [8.985273, 6.016253, 10.351662], [7.403573, 4.025642, 9.379345], [1.068835, 7.01378, 8.36984], [8.991544, 5.028051, 7.34482], [9.063013, 8.031091, 6.432106], [0.792038, 5.993814, 5.200335]]}, "relaxed_by_dft_angstrom": {"symbols": ["W", "W", "W", "W", "W", "W", "W", "W", "W", "W", "W", "W", "W", "W", "W", "W", "W", "W", "W", "W", "W", "W", "W", "W", "W", "W", "W", "W", "W", "W", "W", "W", "W", "W", "W", "W", "W", "W", "W", "W", "W", "W", "W", "W", "W", "W", "W", "W", "W", "W", "W", "W", "W", "W", "W", "W", "W", "W", "W", "W", "W", "W", "W", "W", "W", "W", "W", "W", "W", "W", "W", "W", "W", "W", "W", "W", "W", "W", "W", "W", "W", "W", "W", "W", "W", "W", "W", "W", "W", "W", "W", "Au", "W", "W", "W", "W", "W", "W", "W", "W", "W", "W", "W", "W", "W", "W", "W", "W"], "cell": [[9.5064, 0.0, 0.0], [0.0, 10.020625, 0.0], [0.0, 0.0, 18.675206]], "positions": [[2.359028, 4.028061, 14.571941], [3.60492, 1.98529, 15.772773], [3.711536, 4.960503, 16.706498], [2.086786, 3.006929, 17.705505], [0.50439, 0.999302, 0.042957], [3.672548, 4.013363, 1.0222], [2.085399, 1.997848, 2.029568], [2.086256, 5.026786, 3.034056], [3.595391, 3.019968, 3.970336], [1.127412, 2.020546, 13.292617], [2.644239, 0.017157, 12.380959], [2.658336, 3.034295, 11.35974], [1.074584, 1.008579, 10.347711], [8.997341, 9.034681, 9.370929], [2.661993, 2.004885, 8.369423], [1.077212, 0.018117, 7.342489], [1.146222, 3.0232, 6.435421], [2.371548, 0.988395, 5.203701], [3.973087, 9.107664, 14.506528], [5.180461, 7.024766, 15.786144], [5.264549, -0.013204, 16.697843], [3.715347, 8.046461, 17.776932], [2.093392, 6.017752, 0.015493], [5.263947, 9.028942, 1.040373], [3.672725, 7.000081, 2.040722], [3.666682, 0.014258, 3.058543], [5.178202, 8.024973, 3.973613], [2.681672, 7.012748, 13.247646], [4.221941, 5.029183, 12.415593], [4.23156, 8.032837, 11.376416], [2.657721, 6.014025, 10.349146], [1.076378, 4.02594, 9.377542], [4.247358, 7.017154, 8.375748], [2.660079, 5.027439, 7.343742], [2.73557, 8.030184, 6.433123], [3.958216, 5.991121, 5.199846], [5.531385, 4.02811, 14.548432], [6.781478, 1.992697, 15.774529], [6.856287, 5.01573, 16.673004], [5.267675, 3.006973, 17.713473], [3.671289, 1.001694, 0.045263], [6.845593, 4.017149, 1.015358], [5.255734, 1.997364, 2.03531], [5.255931, 5.019167, 3.057646], [6.775745, 3.018426, 3.958655], [4.297762, 2.014922, 13.301612], [5.823822, 0.006505, 12.388282], [5.825007, 3.030766, 11.368155], [4.242311, 1.006866, 10.353869], [2.660337, 9.036118, 9.375504], [5.829146, 2.006199, 8.368805], [4.247587, 0.018436, 7.342917], [4.312334, 3.025588, 6.436706], [5.544052, 0.998236, 5.203691], [7.125393, 9.067107, 14.531257], [8.377337, 7.019642, 15.780799], [8.432853, -0.014059, 16.694209], [6.850244, 8.024417, 17.709375], [5.263114, 6.00161, 0.047575], [8.419482, 9.031376, 1.03725], [6.841794, 7.003595, 2.029424], [6.838921, 0.014732, 3.063913], [8.354583, 8.024223, 3.969797], [5.902451, 7.020463, 13.315002], [7.404393, 5.011637, 12.401476], [7.401025, 8.036214, 11.360712], [5.825151, 6.018035, 10.364058], [4.244536, 4.029263, 9.384187], [7.413977, 7.014431, 8.369263], [5.827441, 5.030154, 7.348646], [5.90373, 8.031166, 6.433294], [7.12342, 5.989704, 5.196091], [8.713267, 4.029845, 14.55029], [0.447971, 1.966786, 15.773996], [0.527735, 5.002374, 16.664749], [8.427989, 3.012998, 17.706699], [6.844071, 0.99578, 0.046422], [0.506125, 4.020942, 1.012479], [8.426322, 1.999536, 2.031309], [8.426241, 5.021941, 3.054406], [0.435631, 3.018148, 3.966236], [7.472398, 2.009778, 13.299501], [8.983891, 0.012534, 12.359787], [8.990182, 3.034222, 11.360545], [7.40628, 1.008022, 10.344682], [5.829068, 9.036591, 9.373572], [8.997026, 2.006084, 8.367241], [7.414912, 0.01918, 7.342133], [7.482104, 3.027068, 6.43165], [8.709138, 0.988899, 5.198401], [0.767422, 9.204389, 14.475564], [2.132484, 7.054156, 15.783385], [2.102649, -0.049829, 16.687287], [0.484391, 8.039528, 17.743791], [8.430179, 6.005499, 0.039756], [2.086757, 9.025374, 1.03273], [0.504327, 7.00439, 2.033151], [0.499893, 0.013788, 3.055369], [2.012699, 8.02375, 3.97263], [9.03051, 7.032313, 13.294146], [1.057281, 5.012577, 12.390813], [1.07364, 8.035043, 11.363384], [8.991694, 6.016983, 10.354387], [7.412404, 4.026772, 9.380585], [1.077429, 7.012917, 8.370254], [8.996759, 5.030197, 7.346025], [9.073668, 8.030209, 6.428189], [0.792011, 5.988803, 5.201096]]}}, {"cell": "Σ5(310) tilt boundary with one Au", "site": "in place of one W, 0.3 Å from site 2, 14 neighbours at 2.67–3.45 Å and the next at 4.08", "energy_from_the_grain_eV": -1.109, "k_mesh": [4, 3, 2], "energy_eV": -1125644.8808201544, "stress_GPa": [[5.2387, 0.0, 0.0773], [0.0, 3.4123, 0.0], [0.0773, 0.0, -0.05]], "total_site_moment_bohr_magnetons": 0.0, "start_made_by": "relaxation in the learned potential PET-OMat", "start_angstrom": {"symbols": ["W", "W", "W", "W", "W", "W", "W", "W", "W", "W", "W", "W", "W", "W", "W", "W", "W", "W", "W", "W", "W", "W", "W", "W", "W", "W", "W", "W", "W", "W", "W", "W", "W", "W", "W", "W", "W", "W", "W", "W", "W", "W", "W", "W", "W", "W", "W", "W", "W", "W", "W", "W", "W", "W", "W", "W", "W", "W", "W", "W", "W", "W", "W", "W", "W", "W", "W", "W", "W", "W", "W", "Au", "W", "W", "W", "W", "W", "W", "W", "W", "W", "W", "W", "W", "W", "W", "W", "W", "W", "W", "W", "W", "W", "W", "W", "W", "W", "W", "W", "W", "W", "W", "W", "W", "W", "W", "W", "W"], "cell": [[9.5064, 0.0, 0.0], [0.0, 10.020625, 0.0], [0.0, 0.0, 18.675206]], "positions": [[2.374177, 4.038217, 14.537868], [3.601112, 2.00447, 15.770494], [3.668027, 5.009663, 16.679626], [2.085327, 3.022964, 17.703823], [0.500565, 1.004252, 0.042762], [3.665662, 4.019658, 1.014569], [2.08725, 2.005571, 2.028196], [2.08326, 5.032707, 3.052736], [3.603832, 3.031053, 3.968575], [1.147242, 2.00447, 13.305244], [2.663726, -0.000227, 12.390485], [2.663026, 3.022964, 11.371914], [1.081553, 1.004591, 10.359385], [9.002701, 9.036044, 9.385533], [2.661103, 2.005571, 8.372335], [1.072832, 0.017082, 7.340679], [1.144522, 3.031053, 6.431957], [2.374177, 0.995595, 5.200265], [3.958078, 9.052734, 14.537396], [5.182728, 7.017702, 15.76927], [5.252846, 0.000527, 16.682948], [3.667438, 8.03659, 17.707229], [2.08292, 6.016044, 0.040601], [5.252052, 9.036044, 1.014999], [3.668136, 7.015561, 2.023462], [3.675522, 0.017082, 3.059852], [5.186297, 8.037409, 3.963047], [2.73248, 7.017844, 13.305178], [4.24697, 5.009804, 12.397518], [4.248912, 8.036415, 11.367731], [2.665433, 6.016044, 10.359931], [1.082691, 4.019658, 9.385963], [4.249549, 7.016525, 8.379289], [2.665094, 5.032707, 7.347795], [2.7252, 8.026608, 6.43417], [3.980048, 6.020761, 5.211334], [5.542416, 4.036268, 14.537633], [6.770151, 2.004278, 15.770708], [6.837642, 5.010757, 16.677539], [5.252988, 3.023979, 17.708937], [3.6668, 1.004591, 0.041147], [6.838925, 4.023691, 1.009551], [5.256409, 1.999732, 2.029418], [5.227354, 5.0285, 3.017723], [6.768494, 3.027005, 3.955024], [4.315564, 2.003904, 13.304561], [5.832196, 0.000406, 12.391448], [5.832473, 3.023896, 11.367546], [4.247788, 1.004252, 10.35777], [2.664361, 9.034093, 9.376209], [5.83228, 1.999085, 8.373516], [4.242805, 0.021352, 7.339208], [4.320564, 3.035803, 6.441068], [5.542789, 1.002331, 5.199256], [7.127377, 9.053617, 14.537868], [8.353117, 7.018306, 15.768315], [8.422558, 0.000406, 16.684289], [6.837074, 8.036122, 17.706566], [5.249502, 6.015715, 0.029412], [8.422333, 9.034116, 1.018794], [6.832696, 7.019918, 2.006228], [6.843524, 0.017062, 3.05808], [8.364178, 8.040228, 3.938997], [5.901637, 7.018306, 13.307423], [7.417112, 5.010757, 12.398197], [7.417679, 8.036122, 11.369171], [5.832103, 6.01589, 10.373909], [4.240012, 4.018101, 9.392367], [7.422057, 7.019918, 8.394303], [5.823513, 5.023563, 7.410997], [5.890576, 8.040228, 6.461535], [7.127377, 5.824066, 5.200265], [8.712338, 4.036268, 14.538104], [0.43279, 2.003904, 15.771176], [0.501384, 5.009804, 16.678219], [8.42228, 3.023896, 17.708191], [6.837002, 1.004039, 0.041058], [0.508341, 4.018101, 1.008164], [8.422473, 1.999085, 2.027015], [8.431241, 5.023563, 2.989534], [0.42779, 3.035803, 3.959464], [7.484603, 2.004278, 13.30503], [9.001908, 0.000527, 12.392789], [9.001765, 3.023979, 11.366799], [7.417751, 1.004039, 10.359474], [5.83242, 9.034116, 9.381738], [8.998345, 1.999732, 8.371112], [7.41123, 0.017062, 7.342451], [7.48626, 3.027005, 6.445508], [8.711965, 1.002331, 5.201275], [0.790276, 9.052734, 14.538341], [2.015875, 7.017844, 15.770559], [2.084628, -0.000227, 16.685251], [0.499441, 8.036415, 17.708006], [8.42265, 6.01589, 0.026623], [2.083992, 9.034093, 1.024323], [0.498804, 7.016525, 2.021241], [0.505549, 0.021352, 3.061323], [2.023154, 8.026608, 3.966361], [9.072026, 7.017702, 13.306468], [1.080328, 5.009663, 12.396111], [1.080915, 8.03659, 11.368507], [9.005251, 6.015715, 10.37112], [7.415828, 4.023691, 9.390981], [1.080217, 7.015561, 8.377069], [9.0274, 5.0285, 7.382807], [9.068458, 8.037409, 6.437485], [0.768306, 6.020761, 5.189197]]}, "relaxed_by_dft_angstrom": {"symbols": ["W", "W", "W", "W", "W", "W", "W", "W", "W", "W", "W", "W", "W", "W", "W", "W", "W", "W", "W", "W", "W", "W", "W", "W", "W", "W", "W", "W", "W", "W", "W", "W", "W", "W", "W", "W", "W", "W", "W", "W", "W", "W", "W", "W", "W", "W", "W", "W", "W", "W", "W", "W", "W", "W", "W", "W", "W", "W", "W", "W", "W", "W", "W", "W", "W", "W", "W", "W", "W", "W", "W", "Au", "W", "W", "W", "W", "W", "W", "W", "W", "W", "W", "W", "W", "W", "W", "W", "W", "W", "W", "W", "W", "W", "W", "W", "W", "W", "W", "W", "W", "W", "W", "W", "W", "W", "W", "W", "W"], "cell": [[9.5064, 0.0, 0.0], [0.0, 10.020625, 0.0], [0.0, 0.0, 18.675206]], "positions": [[2.374177, 4.042846, 14.537869], [3.593005, 2.004395, 15.769562], [3.661332, 5.008018, 16.682307], [2.075029, 3.021712, 17.70712], [0.490798, 1.002433, 0.042246], [3.659906, 4.020874, 1.018025], [2.076284, 2.004409, 2.031653], [2.084542, 5.037451, 3.059785], [3.601644, 3.030723, 3.969953], [1.155349, 2.004395, 13.306175], [2.672824, 0.000474, 12.388122], [2.673325, 3.021712, 11.368618], [1.090952, 1.005246, 10.358011], [9.013455, 9.039549, 9.385045], [2.67207, 2.004409, 8.368878], [1.082084, 0.018335, 7.341818], [1.146709, 3.030723, 6.430578], [2.374177, 0.995923, 5.200266], [3.958412, 9.051315, 14.537469], [5.173316, 7.018312, 15.769579], [5.244768, -1.7e-05, 16.685297], [3.657559, 8.035512, 17.707871], [2.073862, 6.016242, 0.040566], [5.241299, 9.039549, 1.015486], [3.656179, 7.017539, 2.025165], [3.66627, 0.018335, 3.058713], [5.165409, 8.046817, 3.967262], [2.739871, 7.017614, 13.304354], [4.253396, 5.009983, 12.396722], [4.258589, 8.035926, 11.369152], [2.674491, 6.016242, 10.359965], [1.088447, 4.020874, 9.382507], [4.262631, 7.013181, 8.375729], [2.663812, 5.037451, 7.340746], [2.743506, 8.035084, 6.434616], [3.978903, 6.02373, 5.22425], [5.542723, 4.03835, 14.535792], [6.760566, 2.003672, 15.769166], [6.830916, 5.010261, 16.677532], [5.243888, 3.023298, 17.709874], [3.657401, 1.005246, 0.04252], [6.835428, 4.024992, 1.009482], [5.249271, 2.005556, 2.033631], [5.232242, 5.042331, 3.025825], [6.770147, 3.02783, 3.956924], [4.325406, 2.002231, 13.307163], [5.840519, -0.000839, 12.387003], [5.841853, 3.024017, 11.371124], [4.257556, 1.002433, 10.358285], [2.675582, 9.032815, 9.376141], [5.839727, 2.002166, 8.374393], [4.259536, 0.018144, 7.339284], [4.325626, 3.040964, 6.439899], [5.539635, 1.008426, 5.203595], [7.127377, 9.058724, 14.537869], [8.341428, 7.021125, 15.764929], [8.414234, -0.000839, 16.688734], [6.827638, 8.035306, 17.71066], [5.241314, 6.015842, 0.031357], [8.411833, 9.032287, 1.026958], [6.817594, 7.022071, 2.014147], [6.836664, 0.017934, 3.064178], [8.312338, 8.01569, 3.97319], [5.913326, 7.021125, 13.310808], [7.423838, 5.010261, 12.398205], [7.427116, 8.035306, 11.365077], [5.842095, 6.017144, 10.376124], [4.246111, 4.01683, 9.393916], [7.437159, 7.022071, 8.386384], [5.827963, 5.029809, 7.424498], [5.942415, 8.01569, 6.427341], [7.127377, 5.737643, 5.200266], [8.71203, 4.03835, 14.539946], [0.422947, 2.002231, 15.768574], [0.494958, 5.009983, 16.679016], [8.412901, 3.024017, 17.704613], [6.827432, 1.005562, 0.043224], [0.502243, 4.01683, 1.006615], [8.415026, 2.002166, 2.026139], [8.42679, 5.029809, 2.976033], [0.422728, 3.040964, 3.960632], [7.494188, 2.003672, 13.306572], [9.009985, -1.7e-05, 12.39044], [9.010866, 3.023298, 11.365863], [7.427321, 1.005562, 10.357307], [5.842921, 9.032287, 9.373573], [9.005483, 2.005556, 8.3669], [7.41809, 0.017934, 7.336353], [7.484606, 3.02783, 6.443607], [8.715119, 1.008426, 5.196936], [0.789941, 9.051315, 14.538268], [2.008483, 7.017614, 15.771383], [2.07553, 0.000474, 16.687615], [0.489764, 8.035926, 17.706585], [8.412658, 6.017144, 0.024408], [2.072772, 9.032815, 1.02439], [0.485722, 7.013181, 2.024802], [0.488818, 0.018144, 3.061247], [2.004848, 8.035084, 3.965916], [9.081437, 7.018312, 13.306158], [1.087022, 5.008018, 12.39343], [1.090795, 8.035512, 11.367866], [9.013439, 6.015842, 10.369175], [7.419325, 4.024992, 9.391049], [1.092175, 7.017539, 8.375366], [9.022512, 5.042331, 7.374706], [9.089345, 8.046817, 6.433269], [0.76945, 6.02373, 5.176282]]}}, {"cell": "Σ5(310) tilt boundary with one Au", "site": "in place of one W, 0.1 Å from site 3, 13 neighbours at 2.72–3.27 Å and the next at 4.09", "energy_from_the_grain_eV": -0.868, "k_mesh": [4, 3, 2], "energy_eV": -1125644.6397208942, "stress_GPa": [[5.273, -0.0508, 0.0135], [-0.0508, 3.2024, 0.2089], [0.0135, 0.2089, -0.039]], "total_site_moment_bohr_magnetons": 0.0, "start_made_by": "relaxation in the learned potential PET-OMat", "start_angstrom": {"symbols": ["W", "W", "W", "W", "W", "W", "W", "W", "W", "W", "W", "W", "W", "W", "W", "W", "W", "W", "W", "W", "W", "W", "W", "W", "W", "W", "W", "W", "W", "W", "W", "W", "W", "W", "W", "W", "W", "W", "W", "W", "W", "W", "W", "W", "W", "W", "W", "W", "W", "W", "W", "W", "W", "W", "W", "W", "W", "W", "W", "W", "W", "Au", "W", "W", "W", "W", "W", "W", "W", "W", "W", "W", "W", "W", "W", "W", "W", "W", "W", "W", "W", "W", "W", "W", "W", "W", "W", "W", "W", "W", "W", "W", "W", "W", "W", "W", "W", "W", "W", "W", "W", "W", "W", "W", "W", "W", "W", "W"], "cell": [[9.5064, 0.0, 0.0], [0.0, 10.020625, 0.0], [0.0, 0.0, 18.675206]], "positions": [[2.374187, 4.041834, 14.536539], [3.598359, 2.010328, 15.767155], [3.665078, 5.017417, 16.679278], [2.080868, 3.030983, 17.705693], [0.49672, 1.01024, 0.031987], [3.6558, 4.038495, 1.012764], [2.079789, 2.006692, 2.023513], [2.082459, 5.028897, 3.052238], [3.600149, 3.013516, 3.96112], [1.151069, 2.004004, 13.301746], [2.667148, -0.001539, 12.391738], [2.668806, 3.021538, 11.36628], [1.084244, 1.000731, 10.359175], [9.008027, 9.027795, 9.379549], [2.665771, 1.998703, 8.376808], [1.084512, 0.0112, 7.349656], [1.157315, 3.022586, 6.429415], [2.376975, 0.977806, 5.198972], [3.959423, 9.051128, 14.537444], [5.183389, 7.023017, 15.7719], [5.249453, 0.006024, 16.680766], [3.66313, 8.040688, 17.708856], [2.078039, 6.028619, 0.038314], [5.238031, 9.033113, 1.011719], [3.657606, 7.017192, 2.030053], [3.679754, 0.021582, 3.04747], [5.127576, 8.006217, 3.981818], [2.735803, 7.013786, 13.30302], [4.251953, 5.008212, 12.390934], [4.253985, 8.031297, 11.367587], [2.6705, 6.010625, 10.360536], [1.085748, 4.018221, 9.380689], [4.251943, 7.007492, 8.375982], [2.66627, 5.023506, 7.357047], [2.737534, 8.023114, 6.429622], [3.956119, 5.975251, 5.207996], [5.54354, 4.041379, 14.535621], [6.767771, 2.008717, 15.772105], [6.833505, 5.015703, 16.679205], [5.247533, 3.034859, 17.699359], [3.660312, 1.009823, 0.034054], [6.830655, 4.03683, 1.012198], [5.222331, 2.040563, 1.991133], [5.25686, 5.021303, 3.059091], [6.772026, 2.987264, 3.942757], [4.320248, 2.003662, 13.303197], [5.836448, -0.001745, 12.390821], [5.838573, 3.021424, 11.366787], [4.254595, 0.999701, 10.360629], [2.666962, 9.0251, 9.38631], [5.837323, 1.997161, 8.376491], [4.247675, 0.010758, 7.360851], [4.317669, 3.010651, 6.432684], [5.518285, 0.966727, 5.294613], [7.127399, 9.052712, 14.536471], [8.350764, 7.022111, 15.770052], [8.418193, 0.006053, 16.675956], [6.8324, 8.041614, 17.705737], [5.247608, 6.019919, 0.041223], [8.432831, 9.024117, 0.989528], [6.822114, 7.02818, 2.029825], [6.879258, 0.103339, 3.121769], [8.329708, 8.000846, 3.986601], [5.905019, 7.013731, 13.304858], [7.420239, 5.008957, 12.390077], [7.422857, 8.031496, 11.367226], [5.839917, 6.010039, 10.360751], [4.255633, 4.017449, 9.382049], [7.42517, 7.006435, 8.37469], [5.836166, 5.019617, 7.35355], [5.90731, 8.013271, 6.434302], [7.131825, 5.978895, 5.197596], [8.711828, 4.043, 14.53481], [0.428837, 2.011484, 15.76596], [0.496676, 5.017686, 16.67944], [8.419196, 3.035504, 17.695607], [6.832795, 1.005964, 0.04583], [0.500523, 4.038706, 1.010571], [8.44851, 2.048854, 1.978767], [8.417939, 5.03043, 3.053932], [0.425663, 3.014426, 3.957367], [7.488908, 2.004302, 13.304136], [9.00444, -0.001388, 12.390275], [9.006157, 3.021727, 11.365971], [7.423668, 1.000471, 10.356895], [5.839331, 9.024871, 9.382903], [9.005527, 2.000558, 8.372799], [7.420467, 0.007049, 7.34962], [7.484715, 3.021413, 6.427515], [8.7576, 1.009398, 5.265273], [0.789717, 9.052192, 14.536512], [2.015087, 7.020922, 15.766056], [2.081019, 0.003275, 16.68335], [0.499345, 8.038536, 17.703284], [8.414793, 6.019139, 0.038658], [2.077354, 9.04084, 1.024922], [0.486227, 7.016638, 2.0336], [0.467671, 0.019988, 3.050181], [2.001282, 8.045479, 3.962258], [9.073359, 7.014304, 13.304042], [1.082583, 5.009064, 12.390327], [1.084167, 8.031948, 11.36607], [9.008314, 6.010553, 10.359218], [7.424022, 4.016477, 9.380063], [1.085345, 7.008588, 8.371911], [9.006208, 5.02036, 7.348861], [9.07524, 8.018056, 6.423424], [0.799139, 5.982689, 5.202064]]}, "relaxed_by_dft_angstrom": {"symbols": ["W", "W", "W", "W", "W", "W", "W", "W", "W", "W", "W", "W", "W", "W", "W", "W", "W", "W", "W", "W", "W", "W", "W", "W", "W", "W", "W", "W", "W", "W", "W", "W", "W", "W", "W", "W", "W", "W", "W", "W", "W", "W", "W", "W", "W", "W", "W", "W", "W", "W", "W", "W", "W", "W", "W", "W", "W", "W", "W", "W", "W", "Au", "W", "W", "W", "W", "W", "W", "W", "W", "W", "W", "W", "W", "W", "W", "W", "W", "W", "W", "W", "W", "W", "W", "W", "W", "W", "W", "W", "W", "W", "W", "W", "W", "W", "W", "W", "W", "W", "W", "W", "W", "W", "W", "W", "W", "W", "W"], "cell": [[9.5064, 0.0, 0.0], [0.0, 10.020625, 0.0], [0.0, 0.0, 18.675206]], "positions": [[2.370979, 4.047546, 14.5376], [3.595158, 2.011096, 15.765324], [3.664566, 5.018699, 16.676499], [2.077182, 3.035537, 17.702029], [0.492645, 1.015445, 0.032815], [3.652924, 4.044198, 1.010642], [2.070389, 2.009866, 2.018708], [2.079193, 5.032716, 3.049826], [3.592366, 3.014394, 3.962307], [1.156144, 2.004592, 13.302617], [2.669509, -0.002847, 12.392026], [2.671924, 3.020393, 11.366775], [1.086608, 1.001279, 10.358805], [9.010089, 9.028572, 9.377414], [2.67129, 1.999978, 8.376159], [1.083352, 0.011216, 7.35225], [1.167584, 3.017712, 6.42877], [2.377672, 0.970757, 5.197067], [3.957671, 9.05078, 14.535545], [5.181439, 7.024729, 15.7745], [5.245098, 0.009456, 16.683772], [3.654847, 8.04151, 17.703297], [2.075282, 6.030174, 0.037418], [5.234192, 9.040036, 1.01606], [3.657682, 7.021717, 2.035777], [3.679075, 0.02931, 3.050652], [5.130049, 8.015116, 3.986295], [2.740885, 7.0133, 13.30704], [4.255751, 5.005829, 12.390505], [4.256262, 8.029441, 11.367151], [2.672048, 6.008327, 10.360949], [1.089564, 4.018176, 9.378169], [4.253547, 7.002628, 8.376972], [2.67101, 5.021443, 7.350753], [2.731367, 8.022039, 6.430835], [3.960252, 5.985292, 5.21557], [5.541794, 4.040108, 14.536082], [6.7647, 2.006336, 15.776847], [6.831779, 5.017949, 16.677535], [5.245887, 3.036157, 17.697256], [3.655897, 1.016259, 0.034601], [6.827522, 4.0441, 1.012256], [5.208841, 2.04838, 1.994972], [5.253838, 5.022339, 3.06082], [6.765996, 2.982769, 3.942166], [4.323978, 2.003633, 13.303877], [5.838643, -0.00497, 12.388447], [5.842527, 3.019401, 11.367271], [4.257315, 0.997808, 10.359291], [2.66893, 9.02379, 9.387805], [5.843132, 1.993995, 8.37534], [4.242888, 0.00798, 7.361632], [4.328337, 2.997269, 6.427527], [5.530885, 0.940225, 5.30688], [7.125008, 9.054197, 14.534008], [8.346242, 7.026196, 15.770304], [8.412122, 0.009637, 16.676694], [6.826786, 8.044808, 17.707037], [5.242018, 6.023457, 0.042623], [8.438019, 9.023712, 0.987471], [6.818473, 7.039724, 2.031617], [6.899299, 0.108591, 3.094315], [8.327059, 7.994885, 3.998421], [5.907229, 7.01332, 13.30667], [7.423843, 5.00769, 12.390149], [7.425828, 8.029537, 11.367841], [5.842066, 6.008963, 10.361328], [4.259282, 4.014695, 9.379302], [7.42916, 7.002017, 8.375603], [5.839138, 5.01464, 7.355539], [5.899075, 8.003245, 6.440239], [7.138907, 5.975646, 5.193776], [8.707886, 4.044154, 14.535543], [0.423973, 2.012994, 15.76467], [0.493548, 5.020384, 16.677053], [8.414418, 3.036625, 17.692786], [6.830837, 1.0076, 0.054921], [0.496619, 4.043048, 1.00899], [8.436143, 2.058555, 1.984231], [8.4156, 5.032017, 3.052898], [0.423151, 3.015596, 3.959684], [7.492338, 2.004466, 13.304023], [9.006192, -0.002402, 12.388992], [9.008519, 3.02026, 11.366755], [7.426928, 0.998732, 10.356024], [5.843557, 9.023548, 9.379966], [9.007351, 2.000064, 8.370904], [7.414232, -0.000487, 7.341389], [7.484121, 3.018539, 6.427121], [8.778486, 0.991043, 5.262089], [0.788146, 9.054284, 14.533396], [2.009185, 7.022877, 15.767689], [2.077516, 0.008475, 16.683871], [0.494837, 8.041211, 17.700152], [8.40954, 6.020724, 0.036958], [2.078322, 9.043406, 1.023796], [0.485586, 7.019155, 2.034027], [0.469068, 0.02209, 3.053272], [1.99833, 8.037753, 3.961892], [9.077962, 7.015111, 13.306438], [1.085405, 5.006905, 12.388848], [1.086993, 8.030647, 11.366301], [9.01047, 6.010128, 10.358304], [7.427643, 4.014443, 9.380454], [1.089433, 7.004799, 8.372411], [9.009291, 5.016316, 7.348061], [9.073597, 8.016886, 6.42487], [0.800643, 5.983582, 5.206808]]}}, {"cell": "clean Σ5(210) tilt boundary", "k_mesh": [4, 5, 2], "energy_eV": -873348.3189772194, "stress_GPa": [[3.3706, -0.0, -0.0], [-0.0, 5.5311, -0.2072], [-0.0, -0.2072, -0.4242]], "total_site_moment_bohr_magnetons": 0.0, "start_made_by": "relaxation in the learned potential PET-OMat", "start_angstrom": {"symbols": ["W", "W", "W", "W", "W", "W", "W", "W", "W", "W", "W", "W", "W", "W", "W", "W", "W", "W", "W", "W", "W", "W", "W", "W", "W", "W", "W", "W", "W", "W", "W", "W", "W", "W", "W", "W", "W", "W", "W", "W", "W", "W", "W", "W", "W", "W", "W", "W", "W", "W", "W", "W", "W", "W", "W", "W", "W", "W", "W", "W", "W", "W", "W", "W", "W", "W", "W", "W", "W", "W", "W", "W", "W", "W", "W", "W", "W", "W", "W", "W", "W", "W", "W", "W"], "cell": [[9.5064, 0.0, 0.0], [0.0, 7.085652, -0.0], [0.0, 3.306638, 20.520443]], "positions": [[3.970209, 3.600212, 15.519647], [0.779628, 8.123897, 16.835357], [2.358479, 5.814654, 17.08991], [0.761426, 3.705088, 18.057112], [2.355851, 8.637612, 18.879548], [0.770476, 6.485884, 19.421484], [2.352271, 4.395196, 20.117152], [0.767871, 5.997324, 0.43363], [2.354876, 3.906635, 1.129298], [0.771451, 1.754907, 1.671234], [2.345826, 6.687431, 2.49367], [0.774079, 4.577866, 3.460872], [2.364028, 2.268622, 3.715425], [8.723409, 6.792307, 5.031135], [2.373225, 8.440734, 14.781387], [0.788469, 6.260238, 14.281491], [2.377151, 4.167662, 13.43645], [0.790632, 9.103131, 12.713477], [2.374877, 6.957608, 12.073892], [0.790309, 4.85036, 11.343354], [2.374733, 2.725587, 10.60598], [0.790333, 7.666932, 9.944802], [2.374709, 5.542159, 9.207428], [0.790477, 3.434911, 8.47689], [2.375032, 1.289388, 7.837305], [0.792751, 6.224857, 7.114332], [2.372869, 4.132281, 6.269291], [0.788825, 1.951785, 5.769395], [7.139009, 3.600212, 15.519647], [3.948428, 8.123897, 16.835357], [5.527279, 5.814654, 17.08991], [3.930226, 3.705088, 18.057112], [5.524651, 8.637612, 18.879548], [3.939276, 6.485884, 19.421484], [5.521071, 4.395196, 20.117152], [3.936671, 5.997324, 0.43363], [5.523676, 3.906635, 1.129298], [3.940251, 1.754907, 1.671234], [5.514626, 6.687431, 2.49367], [3.942879, 4.577866, 3.460872], [5.532828, 2.268622, 3.715425], [2.385809, 6.792307, 5.031135], [5.542025, 8.440734, 14.781387], [3.957269, 6.260238, 14.281491], [5.545951, 4.167662, 13.43645], [3.959432, 9.103131, 12.713477], [5.543677, 6.957608, 12.073892], [3.959109, 4.85036, 11.343354], [5.543533, 2.725587, 10.60598], [3.959133, 7.666932, 9.944802], [5.543509, 5.542159, 9.207428], [3.959277, 3.434911, 8.47689], [5.543832, 1.289388, 7.837305], [3.961551, 6.224857, 7.114332], [5.541669, 4.132281, 6.269291], [3.957625, 1.951785, 5.769395], [0.801409, 3.600212, 15.519647], [7.117228, 8.123897, 16.835357], [8.696079, 5.814654, 17.08991], [7.099026, 3.705088, 18.057112], [8.693451, 8.637612, 18.879548], [7.108076, 6.485884, 19.421484], [8.689871, 4.395196, 20.117152], [7.105471, 5.997324, 0.43363], [8.692476, 3.906635, 1.129298], [7.109051, 1.754907, 1.671234], [8.683426, 6.687431, 2.49367], [7.111679, 4.577866, 3.460872], [8.701628, 2.268622, 3.715425], [5.554609, 6.792307, 5.031135], [8.710825, 8.440734, 14.781387], [7.126069, 6.260238, 14.281491], [8.714751, 4.167662, 13.43645], [7.128232, 9.103131, 12.713477], [8.712477, 6.957608, 12.073892], [7.127909, 4.85036, 11.343354], [8.712333, 2.725587, 10.60598], [7.127933, 7.666932, 9.944802], [8.712309, 5.542159, 9.207428], [7.128077, 3.434911, 8.47689], [8.712632, 1.289388, 7.837305], [7.130351, 6.224857, 7.114332], [8.710469, 4.132281, 6.269291], [7.126425, 1.951785, 5.769395]]}, "relaxed_by_dft_angstrom": {"symbols": ["W", "W", "W", "W", "W", "W", "W", "W", "W", "W", "W", "W", "W", "W", "W", "W", "W", "W", "W", "W", "W", "W", "W", "W", "W", "W", "W", "W", "W", "W", "W", "W", "W", "W", "W", "W", "W", "W", "W", "W", "W", "W", "W", "W", "W", "W", "W", "W", "W", "W", "W", "W", "W", "W", "W", "W", "W", "W", "W", "W", "W", "W", "W", "W", "W", "W", "W", "W", "W", "W", "W", "W", "W", "W", "W", "W", "W", "W", "W", "W", "W", "W", "W", "W"], "cell": [[9.5064, 0.0, 0.0], [0.0, 7.085652, 0.0], [0.0, 3.306638, 20.520443]], "positions": [[3.996915, 3.588903, 15.539296], [0.775267, 8.171619, 16.817255], [2.34788, 5.810677, 17.122332], [0.736823, 3.701571, 18.064305], [2.341086, 8.6205, 18.886133], [0.757346, 6.487982, 19.422564], [2.335511, 4.38627, 20.125752], [0.751111, 6.006249, 0.42503], [2.341746, 3.904537, 1.128218], [0.756686, 1.772019, 1.664649], [2.321223, 6.690948, 2.486477], [0.76348, 4.581842, 3.42845], [2.359667, 2.2209, 3.733527], [8.750115, 6.803617, 5.011486], [2.380183, 8.383916, 14.762069], [0.794782, 6.221426, 14.262288], [2.389247, 4.145923, 13.441897], [0.799712, 9.100869, 12.711982], [2.382005, 6.95183, 12.055969], [0.797826, 4.84338, 11.342468], [2.383155, 2.723658, 10.603787], [0.798755, 7.668861, 9.946995], [2.382226, 5.549139, 9.208314], [0.797605, 3.440689, 8.494813], [2.384112, 1.29165, 7.8388], [0.804847, 6.246596, 7.108885], [2.379182, 4.171093, 6.288494], [0.795783, 2.008603, 5.788713], [7.165715, 3.588903, 15.539296], [3.944067, 8.171619, 16.817255], [5.51668, 5.810677, 17.122332], [3.905623, 3.701571, 18.064305], [5.509886, 8.6205, 18.886133], [3.926146, 6.487982, 19.422564], [5.504311, 4.38627, 20.125752], [3.919911, 6.006249, 0.42503], [5.510546, 3.904537, 1.128218], [3.925486, 1.772019, 1.664649], [5.490023, 6.690948, 2.486477], [3.93228, 4.581842, 3.42845], [5.528467, 2.2209, 3.733527], [2.412515, 6.803617, 5.011486], [5.548983, 8.383916, 14.762069], [3.963582, 6.221426, 14.262288], [5.558047, 4.145923, 13.441897], [3.968512, 9.100869, 12.711982], [5.550805, 6.95183, 12.055969], [3.966626, 4.84338, 11.342468], [5.551955, 2.723658, 10.603787], [3.967555, 7.668861, 9.946995], [5.551026, 5.549139, 9.208314], [3.966405, 3.440689, 8.494813], [5.552912, 1.29165, 7.8388], [3.973647, 6.246596, 7.108885], [5.547982, 4.171093, 6.288494], [3.964583, 2.008603, 5.788713], [0.828115, 3.588903, 15.539296], [7.112867, 8.171619, 16.817255], [8.68548, 5.810677, 17.122332], [7.074423, 3.701571, 18.064305], [8.678686, 8.6205, 18.886133], [7.094946, 6.487982, 19.422564], [8.673111, 4.38627, 20.125752], [7.088711, 6.006249, 0.42503], [8.679346, 3.904537, 1.128218], [7.094286, 1.772019, 1.664649], [8.658823, 6.690948, 2.486477], [7.10108, 4.581842, 3.42845], [8.697267, 2.2209, 3.733527], [5.581315, 6.803617, 5.011486], [8.717783, 8.383916, 14.762069], [7.132382, 6.221426, 14.262288], [8.726847, 4.145923, 13.441897], [7.137312, 9.100869, 12.711982], [8.719605, 6.95183, 12.055969], [7.135426, 4.84338, 11.342468], [8.720755, 2.723658, 10.603787], [7.136355, 7.668861, 9.946995], [8.719826, 5.549139, 9.208314], [7.135205, 3.440689, 8.494813], [8.721712, 1.29165, 7.8388], [7.142447, 6.246596, 7.108885], [8.716782, 4.171093, 6.288494], [7.133383, 2.008603, 5.788713]]}}, {"cell": "Σ5(210) tilt boundary with one Au", "site": "in place of one W, 0.0 Å from site 4, 12 neighbours at 2.59–3.25 Å and the next at 4.05", "energy_from_the_grain_eV": -2.138, "k_mesh": [4, 5, 2], "energy_eV": -876114.5376334806, "stress_GPa": [[3.4386, -0.0314, -0.2339], [-0.0314, 5.0374, 0.5784], [-0.2339, 0.5784, -1.3269]], "total_site_moment_bohr_magnetons": 0.0, "start_made_by": "relaxation in the learned potential PET-OMat", "start_angstrom": {"symbols": ["W", "W", "W", "Au", "W", "W", "W", "W", "W", "W", "W", "W", "W", "W", "W", "W", "W", "W", "W", "W", "W", "W", "W", "W", "W", "W", "W", "W", "W", "W", "W", "W", "W", "W", "W", "W", "W", "W", "W", "W", "W", "W", "W", "W", "W", "W", "W", "W", "W", "W", "W", "W", "W", "W", "W", "W", "W", "W", "W", "W", "W", "W", "W", "W", "W", "W", "W", "W", "W", "W", "W", "W", "W", "W", "W", "W", "W", "W", "W", "W", "W", "W", "W", "W"], "cell": [[9.5064, 0.0, 0.0], [0.0, 7.085652, 0.0], [0.0, 3.306638, 20.520443]], "positions": [[4.020402, 3.589061, 15.56768], [0.780646, 8.005357, 16.834935], [2.38532, 5.710559, 16.525589], [0.760332, 3.682792, 18.090849], [2.359394, 8.522023, 18.914504], [0.77185, 6.391519, 19.441862], [2.3695, 4.326952, 20.196913], [0.768206, 5.942661, 0.447637], [2.352171, 3.846626, 1.149696], [0.770217, 1.719285, 1.701505], [2.34612, 6.646489, 2.509208], [0.774392, 4.55176, 3.441587], [2.365253, 2.199088, 3.758294], [8.737517, 6.809896, 5.029176], [2.377626, 8.457159, 14.785312], [0.79135, 6.305205, 14.219969], [2.381745, 4.221474, 13.490782], [0.794125, 9.170661, 12.727822], [2.378104, 7.026083, 12.055833], [0.792555, 4.906612, 11.362825], [2.377214, 2.790371, 10.623635], [0.793464, 7.731646, 9.954405], [2.376385, 5.602601, 9.225357], [0.792168, 3.493035, 8.509328], [2.378242, 1.338943, 7.858059], [0.797147, 6.289986, 7.131707], [2.375389, 4.205591, 6.298238], [0.792003, 2.03906, 5.814288], [7.109567, 3.589061, 15.56768], [3.938774, 8.089103, 16.834676], [5.527592, 5.704756, 17.231716], [3.91147, 3.618247, 18.122534], [5.523417, 8.556895, 18.896815], [3.932653, 6.402727, 19.433385], [5.521406, 4.313686, 20.158977], [3.939759, 5.935306, 0.446229], [5.52505, 3.848804, 1.14244], [3.946199, 1.722298, 1.70092], [5.513532, 6.646823, 2.505004], [3.943451, 4.552553, 3.460538], [5.533846, 2.209717, 3.762064], [2.392452, 6.809896, 5.029176], [5.545203, 8.440518, 14.78492], [3.964467, 6.297262, 14.236895], [5.550347, 4.218353, 13.455254], [3.961426, 9.170819, 12.725088], [5.545368, 7.024916, 12.052027], [3.960425, 4.906228, 11.353879], [5.546664, 2.788736, 10.617816], [3.962776, 7.731047, 9.956129], [5.545755, 5.600823, 9.224486], [3.960215, 3.491732, 8.507148], [5.547325, 1.337611, 7.856886], [3.965356, 6.289433, 7.127609], [5.54455, 4.205782, 6.299157], [3.960838, 2.036978, 5.813255], [0.811784, 3.538918, 15.506628], [7.128919, 8.089103, 16.834676], [8.669865, 5.710559, 16.525589], [7.115595, 3.618247, 18.122534], [8.687441, 8.522023, 18.914504], [7.117448, 6.402727, 19.433385], [8.673313, 4.326952, 20.196913], [7.103054, 5.935306, 0.446229], [8.69793, 3.846626, 1.149696], [7.100636, 1.722298, 1.70092], [8.680945, 6.646489, 2.509208], [7.111734, 4.552553, 3.460538], [8.70244, 2.199088, 3.758294], [5.564984, 6.812255, 5.028693], [8.712781, 8.457159, 14.785312], [7.124634, 6.297262, 14.236895], [8.71895, 4.221474, 13.490782], [7.133225, 9.170819, 12.725088], [8.712633, 7.026083, 12.055833], [7.131086, 4.906228, 11.353879], [8.716115, 2.790371, 10.623635], [7.130553, 7.731047, 9.956129], [8.715126, 5.602601, 9.225357], [7.130522, 3.491732, 8.507148], [8.716409, 1.338943, 7.858059], [7.135339, 6.289433, 7.127609], [8.713712, 4.205591, 6.298238], [7.129569, 2.036978, 5.813255]]}, "relaxed_by_dft_angstrom": {"symbols": ["W", "W", "W", "Au", "W", "W", "W", "W", "W", "W", "W", "W", "W", "W", "W", "W", "W", "W", "W", "W", "W", "W", "W", "W", "W", "W", "W", "W", "W", "W", "W", "W", "W", "W", "W", "W", "W", "W", "W", "W", "W", "W", "W", "W", "W", "W", "W", "W", "W", "W", "W", "W", "W", "W", "W", "W", "W", "W", "W", "W", "W", "W", "W", "W", "W", "W", "W", "W", "W", "W", "W", "W", "W", "W", "W", "W", "W", "W", "W", "W", "W", "W", "W", "W"], "cell": [[9.5064, 0.0, 0.0], [0.0, 7.085652, 0.0], [0.0, 3.306638, 20.520443]], "positions": [[4.008662, 3.579674, 15.5627], [0.779208, 7.915838, 16.845681], [2.402103, 5.672551, 16.440167], [0.765658, 3.684609, 18.08651], [2.349602, 8.524787, 18.912116], [0.759686, 6.3853, 19.475912], [2.358357, 4.33114, 20.193507], [0.752329, 5.947867, 0.44101], [2.334779, 3.838809, 1.149832], [0.756214, 1.699695, 1.713023], [2.314322, 6.639239, 2.506532], [0.76403, 4.546174, 3.426856], [2.362486, 2.20083, 3.763283], [8.774665, 6.821487, 5.023131], [2.37286, 8.487473, 14.783515], [0.793457, 6.319032, 14.220484], [2.37316, 4.225705, 13.479635], [0.797252, 9.165452, 12.716912], [2.383285, 7.027868, 12.057087], [0.799404, 4.9153, 11.356558], [2.385494, 2.794831, 10.621598], [0.801234, 7.735085, 9.950469], [2.384768, 5.609833, 9.220645], [0.800864, 3.500904, 8.509635], [2.387829, 1.34766, 7.858732], [0.813603, 6.29642, 7.130206], [2.385176, 4.213454, 6.299661], [0.800456, 2.051694, 5.816704], [7.119168, 3.580509, 15.551609], [3.926784, 8.086409, 16.854919], [5.52232, 5.699854, 17.231691], [3.928912, 3.598861, 18.139207], [5.512538, 8.548067, 18.911696], [3.925561, 6.395902, 19.441819], [5.50772, 4.310062, 20.174802], [3.923999, 5.928835, 0.459458], [5.511117, 3.847447, 1.155334], [3.930917, 1.709955, 1.709063], [5.484326, 6.64002, 2.517353], [3.934191, 4.536279, 3.470076], [5.52949, 2.216918, 3.768255], [2.428295, 6.818433, 5.025275], [5.546607, 8.46921, 14.796698], [3.963414, 6.328013, 14.247648], [5.551385, 4.231331, 13.461845], [3.96726, 9.170523, 12.727879], [5.551012, 7.025285, 12.060205], [3.970982, 4.914483, 11.356099], [5.55308, 2.794571, 10.623637], [3.971195, 7.736274, 9.957195], [5.553435, 5.606074, 9.220254], [3.969766, 3.500948, 8.504739], [5.558018, 1.347427, 7.858867], [3.981672, 6.298874, 7.130731], [5.552161, 4.214563, 6.291898], [3.970841, 2.045397, 5.812567], [0.800776, 3.496627, 15.500144], [7.13267, 8.075947, 16.855096], [8.672531, 5.679978, 16.448614], [7.066398, 3.592151, 18.13076], [8.682996, 8.526616, 18.906577], [7.103443, 6.392866, 19.437292], [8.657616, 4.330061, 20.183046], [7.088422, 5.928097, 0.455615], [8.685613, 3.83844, 1.146294], [7.089736, 1.708067, 1.706327], [8.656286, 6.638552, 2.504896], [7.101531, 4.537435, 3.465798], [8.694419, 2.20239, 3.761956], [5.601147, 6.823082, 5.035305], [8.719591, 8.486161, 14.78636], [7.130926, 6.328061, 14.246426], [8.729284, 4.22601, 13.477362], [7.134386, 9.168882, 12.726089], [8.719935, 7.027934, 12.056881], [7.133468, 4.914329, 11.356246], [8.721183, 2.794752, 10.621268], [7.137374, 7.735642, 9.956394], [8.722478, 5.610251, 9.220375], [7.138484, 3.501299, 8.505097], [8.727506, 1.347707, 7.858824], [7.153008, 6.298683, 7.129219], [8.719254, 4.214781, 6.300516], [7.137893, 2.047434, 5.813028]]}}, {"cell": "Σ5(210) tilt boundary with one Au", "site": "in place of one W, 0.1 Å from site 1, 12 neighbours at 2.59–3.27 Å and the next at 4.02", "energy_from_the_grain_eV": -2.119, "k_mesh": [4, 5, 2], "energy_eV": -876114.5259651556, "stress_GPa": [[3.2438, 0.0154, -0.1499], [0.0154, 5.4983, 0.0362], [-0.1499, 0.0362, -0.7367]], "total_site_moment_bohr_magnetons": 0.0, "start_made_by": "relaxation in the learned potential PET-OMat", "start_angstrom": {"symbols": ["W", "W", "W", "W", "W", "W", "W", "W", "W", "W", "W", "W", "W", "W", "W", "W", "W", "W", "W", "W", "W", "W", "W", "W", "W", "W", "W", "W", "Au", "W", "W", "W", "W", "W", "W", "W", "W", "W", "W", "W", "W", "W", "W", "W", "W", "W", "W", "W", "W", "W", "W", "W", "W", "W", "W", "W", "W", "W", "W", "W", "W", "W", "W", "W", "W", "W", "W", "W", "W", "W", "W", "W", "W", "W", "W", "W", "W", "W", "W", "W", "W", "W", "W", "W"], "cell": [[9.5064, 0.0, 0.0], [0.0, 7.085652, 0.0], [0.0, 3.306638, 20.520443]], "positions": [[3.961029, 3.565825, 15.527533], [0.771311, 8.149436, 16.821098], [2.358792, 5.776507, 17.135124], [0.771745, 3.684007, 18.075224], [2.354617, 8.603653, 18.887986], [0.772164, 6.471947, 19.427112], [2.352606, 4.372167, 20.141104], [0.768541, 5.992445, 0.430514], [2.35625, 3.893391, 1.134784], [0.773002, 1.762689, 1.67648], [2.344732, 6.683205, 2.493293], [0.774525, 4.580391, 3.434048], [2.365046, 2.220702, 3.740562], [8.731171, 6.8097, 5.016306], [2.376403, 8.388343, 14.770937], [0.787434, 6.228156, 14.261867], [2.381547, 4.162244, 13.445344], [0.794712, 9.114523, 12.714552], [2.376568, 6.970618, 12.057603], [0.798837, 4.86273, 11.338172], [2.377864, 2.739181, 10.610249], [0.793569, 7.685851, 9.946668], [2.376955, 5.564515, 9.208251], [0.792138, 3.45684, 8.49673], [2.378525, 1.306854, 7.84407], [0.796815, 6.261113, 7.114118], [2.37575, 4.184014, 6.290118], [0.791427, 2.01898, 5.796067], [7.149384, 3.630657, 15.582802], [3.958782, 8.149436, 16.821098], [5.526954, 5.80845, 17.128349], [3.91772, 3.684007, 18.075224], [5.522544, 8.604655, 18.891509], [3.940337, 6.471947, 19.427112], [5.523905, 4.369639, 20.136505], [3.936672, 5.992445, 0.430514], [5.524449, 3.891277, 1.134257], [3.936233, 1.762689, 1.67648], [5.51166, 6.684293, 2.490517], [3.94306, 4.580391, 3.434048], [5.532311, 2.221738, 3.741632], [2.396184, 6.811347, 5.016814], [5.54702, 8.384057, 14.760625], [3.964067, 6.228156, 14.261867], [5.535058, 4.17023, 13.427354], [3.962339, 9.114523, 12.714552], [5.546565, 6.96982, 12.05693], [3.955074, 4.86273, 11.338172], [5.545626, 2.740885, 10.606431], [3.96216, 7.685851, 9.946668], [5.546506, 5.564711, 9.214489], [3.960999, 3.45684, 8.49673], [5.547638, 1.305984, 7.843455], [3.96628, 6.261113, 7.114118], [5.544944, 4.184858, 6.291858], [3.96138, 2.01898, 5.796067], [0.83134, 3.565825, 15.527533], [7.118246, 8.076673, 16.822935], [8.697031, 5.80845, 17.128349], [7.097932, 3.647639, 18.162883], [8.693091, 8.604655, 18.891509], [7.10945, 6.471861, 19.440948], [8.687708, 4.369639, 20.136505], [7.105806, 5.98958, 0.439091], [8.694452, 3.891277, 1.134257], [7.107817, 1.760938, 1.681], [8.684204, 6.684293, 2.490517], [7.111992, 4.577314, 3.438186], [8.704182, 2.221738, 3.741632], [5.567598, 6.8097, 5.016306], [8.712187, 8.384057, 14.760625], [7.12895, 6.220489, 14.240613], [8.734437, 4.17023, 13.427354], [7.131725, 9.12475, 12.71956], [8.712972, 6.96982, 12.05693], [7.130155, 4.857706, 11.343894], [8.716503, 2.740885, 10.606431], [7.131064, 7.688788, 9.955269], [8.713805, 5.564711, 9.214489], [7.129768, 3.455543, 8.497679], [8.715813, 1.305984, 7.843455], [7.134747, 6.262587, 7.118087], [8.712957, 4.184858, 6.291858], [7.129603, 2.019749, 5.794756]]}, "relaxed_by_dft_angstrom": {"symbols": ["W", "W", "W", "W", "W", "W", "W", "W", "W", "W", "W", "W", "W", "W", "W", "W", "W", "W", "W", "W", "W", "W", "W", "W", "W", "W", "W", "W", "Au", "W", "W", "W", "W", "W", "W", "W", "W", "W", "W", "W", "W", "W", "W", "W", "W", "W", "W", "W", "W", "W", "W", "W", "W", "W", "W", "W", "W", "W", "W", "W", "W", "W", "W", "W", "W", "W", "W", "W", "W", "W", "W", "W", "W", "W", "W", "W", "W", "W", "W", "W", "W", "W", "W", "W"], "cell": [[9.5064, 0.0, 0.0], [0.0, 7.085652, 0.0], [0.0, 3.306638, 20.520443]], "positions": [[3.923129, 3.563956, 15.506911], [0.755952, 8.137043, 16.825825], [2.352826, 5.783777, 17.126702], [0.752259, 3.67615, 18.074558], [2.346583, 8.602531, 18.885615], [0.76406, 6.470596, 19.42842], [2.341471, 4.366186, 20.135848], [0.756386, 5.984368, 0.4299], [2.345175, 3.888048, 1.138138], [0.763417, 1.752658, 1.67358], [2.31949, 6.677614, 2.498561], [0.766781, 4.566586, 3.431954], [2.362014, 2.220309, 3.739058], [8.772252, 6.81247, 5.012335], [2.381048, 8.400822, 14.767414], [0.793094, 6.236159, 14.273637], [2.385399, 4.17044, 13.421963], [0.799842, 9.118654, 12.715891], [2.382202, 6.982682, 12.054706], [0.800333, 4.87025, 11.338749], [2.383777, 2.74327, 10.604856], [0.799519, 7.690177, 9.945604], [2.383626, 5.570802, 9.206577], [0.800271, 3.462949, 8.494682], [2.387402, 1.310492, 7.84809], [0.810884, 6.265124, 7.116441], [2.382351, 4.183494, 6.29638], [0.800702, 2.023808, 5.798678], [7.12773, 3.629299, 15.557929], [3.968365, 8.141228, 16.82672], [5.517193, 5.797181, 17.138845], [3.91289, 3.677068, 18.061892], [5.520732, 8.600115, 18.898185], [3.929181, 6.470003, 19.425895], [5.517766, 4.368143, 20.125411], [3.922408, 5.985666, 0.427929], [5.510829, 3.883683, 1.139878], [3.923251, 1.752907, 1.673422], [5.490246, 6.673978, 2.4932], [3.93498, 4.569666, 3.434861], [5.528022, 2.215711, 3.745094], [2.422608, 6.818765, 5.019321], [5.549739, 8.424482, 14.770981], [3.962656, 6.237468, 14.267556], [5.5335, 4.181609, 13.415911], [3.965595, 9.117469, 12.71171], [5.557496, 6.978094, 12.067064], [3.965187, 4.87015, 11.336541], [5.555008, 2.744857, 10.605331], [3.969964, 7.689417, 9.943496], [5.555738, 5.571145, 9.212429], [3.968397, 3.463152, 8.493985], [5.557147, 1.309821, 7.842937], [3.978493, 6.263517, 7.113592], [5.552707, 4.188061, 6.289044], [3.968198, 2.023183, 5.79873], [0.895061, 3.56154, 15.522079], [7.11544, 8.009195, 16.836215], [8.689878, 5.801425, 17.139682], [7.094976, 3.613421, 18.148858], [8.68007, 8.597959, 18.896485], [7.09957, 6.457262, 19.4523], [8.670579, 4.36702, 20.128022], [7.092546, 5.980326, 0.449973], [8.684093, 3.882456, 1.138684], [7.096584, 1.7514, 1.684907], [8.656465, 6.672964, 2.492641], [7.103961, 4.565346, 3.447599], [8.703331, 2.215312, 3.744713], [5.581382, 6.81426, 5.013366], [8.710487, 8.430209, 14.774013], [7.134013, 6.24257, 14.242259], [8.743207, 4.180385, 13.428897], [7.135666, 9.132921, 12.723077], [8.715055, 6.978529, 12.069947], [7.137478, 4.86276, 11.342758], [8.720692, 2.745624, 10.607733], [7.138358, 7.691786, 9.957703], [8.719488, 5.57152, 9.213746], [7.138161, 3.460325, 8.493629], [8.724747, 1.310283, 7.843312], [7.14805, 6.266094, 7.110606], [8.72016, 4.189189, 6.288345], [7.137693, 2.022143, 5.794237]]}}, {"cell": "Σ5(210) tilt boundary with one Au", "site": "in place of one W, 0.3 Å from site 2, 12 neighbours at 2.64–3.22 Å and the next at 4.23", "energy_from_the_grain_eV": -2.058, "k_mesh": [4, 5, 2], "energy_eV": -876114.4649222706, "stress_GPa": [[3.5935, 0.0487, 0.0612], [0.0487, 4.6068, 0.3015], [0.0612, 0.3015, -0.0695]], "total_site_moment_bohr_magnetons": 0.0, "start_made_by": "relaxation in the learned potential PET-OMat", "start_angstrom": {"symbols": ["W", "W", "W", "W", "W", "W", "W", "W", "W", "W", "W", "W", "W", "W", "W", "W", "W", "W", "W", "W", "W", "W", "W", "W", "W", "W", "W", "W", "W", "W", "W", "W", "W", "W", "W", "W", "W", "W", "W", "W", "W", "W", "W", "W", "W", "W", "W", "W", "W", "W", "W", "W", "W", "W", "W", "W", "W", "W", "W", "W", "W", "W", "W", "W", "W", "W", "W", "W", "Au", "W", "W", "W", "W", "W", "W", "W", "W", "W", "W", "W", "W", "W", "W", "W"], "cell": [[9.5064, 0.0, 0.0], [0.0, 7.085652, 0.0], [0.0, 3.306638, 20.520443]], "positions": [[4.012189, 3.569749, 15.531364], [0.776859, 8.166609, 16.810679], [2.344023, 5.806029, 17.115031], [0.727655, 3.698942, 18.061618], [2.337166, 8.622137, 18.881695], [0.748538, 6.491824, 19.415928], [2.337343, 4.394874, 20.120181], [0.737547, 6.009758, 0.422351], [2.323361, 3.926598, 1.130137], [0.755884, 1.789278, 1.632668], [2.296946, 6.751098, 2.465922], [0.822779, 4.865206, 3.991894], [2.347763, 2.348389, 3.718896], [8.763127, 6.900123, 4.973675], [2.385787, 8.354393, 14.755248], [0.800134, 6.192489, 14.26102], [2.396707, 4.112352, 13.437238], [0.805931, 9.063281, 12.706347], [2.387581, 6.912975, 12.052819], [0.802389, 4.804743, 11.336002], [2.390339, 2.679926, 10.607402], [0.803575, 7.622389, 9.934259], [2.384702, 5.508131, 9.204793], [0.806336, 3.393329, 8.503046], [2.397843, 1.248755, 7.843694], [0.810007, 6.20047, 7.06532], [2.384117, 4.136631, 6.315768], [0.823667, 1.975287, 5.808761], [7.180739, 3.571629, 15.536532], [3.944436, 8.165007, 16.813488], [5.512099, 5.805921, 17.114556], [3.895045, 3.701387, 18.050851], [5.503871, 8.622555, 18.881275], [3.919577, 6.490922, 19.414629], [5.48706, 4.395811, 20.119279], [3.912083, 6.020875, 0.416248], [5.515714, 3.928398, 1.129637], [3.919292, 1.796519, 1.680022], [5.490789, 6.753099, 2.463831], [3.935442, 4.638437, 3.355908], [5.538615, 2.349669, 3.717681], [2.453336, 6.870911, 5.007297], [5.554678, 8.354116, 14.755153], [3.969576, 6.192676, 14.260511], [5.568287, 4.11229, 13.436848], [3.975522, 9.064286, 12.708204], [5.558622, 6.912805, 12.052617], [3.973422, 4.804603, 11.337344], [5.559248, 2.679853, 10.607099], [3.974691, 7.621671, 9.944957], [5.563075, 5.508055, 9.203968], [3.973805, 3.393829, 8.504161], [5.554019, 1.248811, 7.842885], [3.98042, 6.203008, 7.106733], [5.559586, 4.134935, 6.312709], [3.970197, 2.00103, 5.763617], [0.842202, 3.571534, 15.536539], [7.112116, 8.166933, 16.810606], [8.681609, 5.808838, 17.115727], [7.064679, 3.699211, 18.061301], [8.674187, 8.621313, 18.876547], [7.09108, 6.49259, 19.415408], [8.665566, 4.40242, 20.113876], [7.087719, 6.01022, 0.420709], [8.673439, 3.917722, 1.127224], [7.080487, 1.792386, 1.630868], [8.641672, 6.754278, 2.413695], [7.064197, 4.872888, 3.975069], [8.698769, 2.485706, 3.715042], [5.556055, 6.872239, 5.009911], [8.723471, 8.354355, 14.754826], [7.139172, 6.19245, 14.261198], [8.735601, 4.111687, 13.43732], [7.144962, 9.063119, 12.706248], [8.726298, 6.911795, 12.048278], [7.144522, 4.80472, 11.335919], [8.727755, 2.679447, 10.603036], [7.145766, 7.622018, 9.934091], [8.727242, 5.505342, 9.181714], [7.140696, 3.393056, 8.502787], [8.728198, 1.254611, 7.81974], [7.15127, 6.199386, 7.064577], [8.723114, 4.12968, 6.294864], [7.120171, 1.972609, 5.805796]]}, "relaxed_by_dft_angstrom": {"symbols": ["W", "W", "W", "W", "W", "W", "W", "W", "W", "W", "W", "W", "W", "W", "W", "W", "W", "W", "W", "W", "W", "W", "W", "W", "W", "W", "W", "W", "W", "W", "W", "W", "W", "W", "W", "W", "W", "W", "W", "W", "W", "W", "W", "W", "W", "W", "W", "W", "W", "W", "W", "W", "W", "W", "W", "W", "W", "W", "W", "W", "W", "W", "W", "W", "W", "W", "W", "W", "Au", "W", "W", "W", "W", "W", "W", "W", "W", "W", "W", "W", "W", "W", "W", "W"], "cell": [[9.5064, 0.0, 0.0], [0.0, 7.085652, 0.0], [0.0, 3.306638, 20.520443]], "positions": [[4.159144, 3.566204, 15.555356], [0.735063, 8.173205, 16.810238], [2.279905, 5.848109, 17.103457], [0.567306, 3.726297, 18.068495], [2.23319, 8.657395, 18.87751], [0.649215, 6.527286, 19.429296], [2.218749, 4.429209, 20.110549], [0.620333, 6.036568, 0.448985], [2.232086, 3.946918, 1.132111], [0.666318, 1.821509, 1.645483], [2.16066, 6.767496, 2.467512], [0.818349, 4.857309, 4.026806], [2.357563, 2.322198, 3.706103], [8.884441, 6.894053, 4.996218], [2.423534, 8.346031, 14.750887], [0.838474, 6.170595, 14.266907], [2.476551, 4.093871, 13.432482], [0.866318, 9.048197, 12.704403], [2.444152, 6.895635, 12.056043], [0.859258, 4.789846, 11.336785], [2.450802, 2.662342, 10.603435], [0.862145, 7.606325, 9.931675], [2.446789, 5.487261, 9.203356], [0.863108, 3.380768, 8.492789], [2.452603, 1.229209, 7.838709], [0.866891, 6.176466, 7.067899], [2.43686, 4.094464, 6.308418], [0.875766, 1.941118, 5.803585], [7.343007, 3.573939, 15.564244], [3.90523, 8.163101, 16.812017], [5.450919, 5.839681, 17.111101], [3.736969, 3.727366, 18.044623], [5.407274, 8.660721, 18.87343], [3.821234, 6.521431, 19.412991], [5.378581, 4.430654, 20.110422], [3.798626, 6.045239, 0.411843], [5.418166, 3.964789, 1.126279], [3.828907, 1.820588, 1.655569], [5.334721, 6.783335, 2.462455], [3.886429, 4.65577, 3.35586], [5.479312, 2.365237, 3.700012], [2.555072, 6.857532, 4.993209], [5.595661, 8.346938, 14.752728], [4.009275, 6.176423, 14.262024], [5.647543, 4.095339, 13.433244], [4.036504, 9.050099, 12.704045], [5.613406, 6.896357, 12.054944], [4.029854, 4.789784, 11.336945], [5.619917, 2.663889, 10.602745], [4.035323, 7.604223, 9.937957], [5.620426, 5.486828, 9.199874], [4.032539, 3.37704, 8.494816], [5.616126, 1.231991, 7.837045], [4.046785, 6.166564, 7.094738], [5.614023, 4.091357, 6.297635], [4.01824, 1.945941, 5.772367], [0.999958, 3.577182, 15.566364], [7.079392, 8.169975, 16.812142], [8.620316, 5.85166, 17.128786], [6.91291, 3.725467, 18.063943], [8.577182, 8.660575, 18.886478], [6.993952, 6.525688, 19.427634], [8.553849, 4.436572, 20.121946], [6.97507, 6.035351, 0.439022], [8.578681, 3.964533, 1.138492], [6.984117, 1.836412, 1.642585], [8.473952, 6.795814, 2.455197], [7.052591, 4.840212, 3.949538], [8.692144, 2.542221, 3.710795], [5.674817, 6.855939, 5.007943], [8.763234, 8.346946, 14.747611], [7.179602, 6.170372, 14.26519], [8.815123, 4.093832, 13.43339], [7.20619, 9.048175, 12.70364], [8.782019, 6.893721, 12.046364], [7.200444, 4.789768, 11.337501], [8.788465, 2.666083, 10.599577], [7.205045, 7.604932, 9.931314], [8.78649, 5.485452, 9.178177], [7.201762, 3.376788, 8.492402], [8.7803, 1.244654, 7.814642], [7.22034, 6.171549, 7.06481], [8.770437, 4.089996, 6.271623], [7.171531, 1.923518, 5.786954]]}}], "run_times": ["r²SCAN equation of state in the DFT code (1 atoms): 12 s on 16 vCPUs (Intel Xeon).", "vibrations with the learned potential PET-OMat (128 atoms): 84 s on 16 vCPUs (AMD EPYC).", "search for sites, and vibrations, with the learned potential PET-OMat, 4 runs (84 to 128 atoms): 79 to 248 s each on 16 vCPUs (AMD EPYC, Intel Xeon).", "r²SCAN relaxation, 10 runs (84 to 128 atoms): 60 to 2,366 s each on 16 vCPUs (AMD EPYC, Intel Xeon).", "search for the boundary's structure with the learned potential PET-OMat, 3 runs (84 to 108 atoms): 39 to 58 s each on 16 vCPUs (AMD EPYC, Intel Xeon).", "r²SCAN relaxation, 4 runs (96 atoms): 114 to 416 s each on 60 vCPUs (AMD EPYC)."]}